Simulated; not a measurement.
{"material": "Hf in hcp Co at 600 K", "family": "solutes at the grain boundaries of liners, plugs and other chip metals", "design": {"metal": "hcp Co", "solute": "Hf", "kelvin": 600}, "subject": "A solute's segregation to high-angle grain boundaries of a metal", "method": "The DFT code: r²SCAN with PAW at 420 eV and Gaussian smearing of 0.2 eV, extrapolated to none, with spin where the host is Co, and a starting spin on solutes that may keep one. One solute lies in a crystal of 96 to 128 atoms, or at one of three high-angle boundaries in a periodic bicrystal of 80 to 112. The learned potential PET-OMat (or PET-MAD, for Ti, and for O and F in Co, Mo and W) picks up to four sites at each, and DFT relaxes them. The boundaries' widths, the harmonic vibrations and the thermal expansion come from such a potential. White and Coghlan's isotherm combines the sites. Each energy is corrected, from DFT's stress, for the strain that the cell would release if the grain could swell or the boundary widen. The boundary's stiffness is the potential's.", "check_against_measurements": {"summary": "No usable free energy of one solute was found measured in any of these metals, so the checks are on others. On fourteen pairs in Cu, Ni, Al, Pt and Nb, the change between two solutes was 0.28 eV off, against 0.46 for predicting no change, and on ten in Fe it was 0.55 against 0.35, mostly since P and S were 1.1 and 0.7 eV too strong, with nearly every large change in the right direction. The measured values were about 0.6 of ours, so the error grows with the strength. Four pairs in hcp metals were checked, which is too few for a verdict. Ca and Y in Mg (−0.37 and −0.25 eV) were near the −0.32 and −0.27 that we derived from single boundaries' profiles (Mouhib 2024, whose own value from the peak is about −0.16, and Robson 2016). Co and Cr in Zr were too strong by 1.2 and 0.5 eV, against tracer diffusion's −0.07 and 0 (Corvalán Moya 2007), and the cause is unchecked. In an as-grown Ru film, which needn't be at equilibrium, one impurity that segregates in our calculation wasn't enriched at the boundaries (Wang and co-workers). Nothing checks the deepest site or the added volume, and the clean boundaries' energies, which the reports print, failed a check against hot metals, by threefold in W and Mo.", "properties": {"free energy of segregation to the boundaries": {"bar": "unchecked", "least_change_taken_as_resolved": "0.7 eV"}}, "failed": {"a clean boundary's energy": "an error in a change of 0.60 in the logarithm, against a bar of 0.30 and 0.50 for predicting no change"}}, "limits": "Three ordered boundaries stand for a polycrystal's. The sites fill independently, so solutes neither attract nor repel one another, beyond their own images 5 to 10 Å away. Whether the solute would dissolve or precipitate isn't tested. A site is set aside if the boundary rebuilds around it and stays so without the solute. In the small cell one grain can slide about 1 Å towards a solute. Such sites are kept, and their number is rough. A solute with no preference comes out near −0.05 eV, since the sites that are counted can make several monolayers. The boundaries in Ti, hcp Co and Au include twins or other boundaries of low energy, since some that are more general rebuild in the potential. r²SCAN in the DFT code gives hcp Co a fault of −75 mJ/m², against a measured 27 (Korner 1983), and magnetises Pd, which is held nonmagnetic here. The causes are unchecked. A solute with spin starts from one state in each cell, and no lower one is sought. In test cells of non-magnetic metals, of which only Cu's had a grain boundary, other starts lowered none by more than 0.13 eV, except Co in Au (0.7 eV). At the twist boundaries of Ti and hcp Co, the k-mesh lacks some of the cell's symmetry along its long axis, which the DFT code may warn of. The effect wasn't measured.", "values": [{"property": "volume that one dissolved atom adds", "value": 9.97, "unit": "Å³"}, {"property": "free energy of segregation to the boundaries", "value": -0.481, "unit": "eV"}, {"property": "segregation energy at the deepest site that was calculated", "value": -0.64, "unit": "eV"}], "free_energy_of_segregation_eV_by_kelvin": {"400": -0.48, "500": -0.481, "600": -0.481, "700": -0.482, "800": -0.484, "900": -0.486}, "report": "Co is hcp here, with a = 2.471 Å, c = 4.017 Å and a bulk modulus of 233 GPa, and is ferromagnetic, with 1.88 µB an atom.\nIn the grain, Hf (in place of one Co, 12 neighbours at 2.57–2.59 Å and the next at 3.44, -0.3 µB) changes the volume by +9.97 Å³, or +94% of one Co atom's. The learned potential PET-OMat relaxed that cell, and r²SCAN relaxed it further.\nThe energy to move one Hf from the grain to each site, without vibrations, so that a negative one attracts it. The learned potential PET-OMat picked and first relaxed these sites, and r²SCAN in the DFT code relaxed them further wherever its forces asked for that. A site's number names a place in that clean boundary, and is the same for every solute in this metal. Its count can take in other sites that are nearly alike.\n  (11-22) twin, clean 0.46 J/m² at 0 K:\n    -0.47 eV, counted as 9.9 sites/nm² (in place of one Co, 0.1 Å from site 3, with like sites only 2.48 Å apart, 12 neighbours at 2.57–2.68 Å and the next at 3.32, -0.3 µB)\n    -0.47 eV, counted as 19.8 sites/nm² (in place of one Co, 0.3 Å from site 1, with like sites only 2.31 Å apart, 11 neighbours at 2.47–2.71 Å and the next at 3.01, -0.3 µB)\n    -0.30 eV, counted as 19.8 sites/nm² (in place of one Co, 0.3 Å from site 2, with like sites only 2.46 Å apart, 12 neighbours at 2.53–2.74 Å and the next at 3.36, -0.3 µB)\n    Sites set aside, since the metal stayed rebuilt in the potential once the solute was gone: 1.\n  (10-13) twin, clean 0.31 J/m² at 0 K:\n    -0.64 eV, counted as 5.3 sites/nm² (in place of one Co, 0.1 Å from site 4, with like sites only 2.47 Å apart, 12 neighbours at 2.55–2.70 Å and the next at 3.37, -0.3 µB)\n    -0.27 eV, counted as 10.7 sites/nm² (in place of one Co, 0.1 Å from site 7, with like sites only 2.45 Å apart, 12 neighbours at 2.53–2.66 Å and the next at 3.36, -0.3 µB)\n    -0.15 eV, counted as 10.7 sites/nm² (in place of one Co, 0.1 Å from site 1, with like sites only 2.33 Å apart, 11 neighbours at 2.47–2.65 Å and the next at 3.28, -0.3 µB)\n  Σ7(0001) twist, clean 0.39 J/m² at 0 K:\n    -0.50 eV, counted as 8.1 sites/nm² (in place of one Co, 0.4 Å from site 1, with like sites only 2.26 Å apart, 16 neighbours at 2.41–3.07 Å and the next at 3.58, -0.3 µB)\n    +0.09 eV, counted as 16.2 sites/nm² (in place of one Co, 0.0 Å from site 4, with like sites only 2.50 Å apart, 12 neighbours at 2.53–2.64 Å and the next at 3.28, -0.3 µB)\n    +0.12 eV, counted as 5.4 sites/nm² (in place of one Co, 0.0 Å from site 3, 12 neighbours at 2.50–2.65 Å and the next at 3.37, -0.3 µB)\n    Sites set aside, since the metal stayed rebuilt in the potential once the solute was gone: 1.\nTo the three boundaries together, at 600 K and a quarter of a monolayer, the free energy of segregation is -0.48 eV. It would be -0.48 without the vibrations and thermal expansion, which are the learned potential's, on the structures that it relaxed.\nThe isotherm gives every solute a lone atom's energy, even on neighbouring sites. If only every second one could fill where like sites are marked as close, and no site but those listed, the free energy would be -0.44 eV.", "cells": [{"cell": "clean grain", "dft_version": "0.2.0", "k_mesh": [7, 7, 5], "energy_eV": -492626.2541884353, "stress_GPa": [[-0.0817, 0.0, -0.0], [0.0, -0.0817, -0.0], [-0.0, -0.0, -0.3744]], "total_site_moment_bohr_magnetons": 180.86, "start_made_by": "the ideal lattice", "start_angstrom": {"symbols": ["Co", "Co", "Co", "Co", "Co", "Co", "Co", "Co", "Co", "Co", "Co", "Co", "Co", "Co", "Co", "Co", "Co", "Co", "Co", "Co", "Co", "Co", "Co", "Co", "Co", "Co", "Co", "Co", "Co", "Co", "Co", "Co", "Co", "Co", "Co", "Co", "Co", "Co", "Co", "Co", "Co", "Co", "Co", "Co", "Co", "Co", "Co", "Co", "Co", "Co", "Co", "Co", "Co", "Co", "Co", "Co", "Co", "Co", "Co", "Co", "Co", "Co", "Co", "Co", "Co", "Co", "Co", "Co", "Co", "Co", "Co", "Co", "Co", "Co", "Co", "Co", "Co", "Co", "Co", "Co", "Co", "Co", "Co", "Co", "Co", "Co", "Co", "Co", "Co", "Co", "Co", "Co", "Co", "Co", "Co", "Co"], "cell": [[9.8848, 0.0, 0.0], [-4.9424, 8.560488, 0.0], [0.0, 0.0, 12.0507]], "positions": [[0.0, 0.0, 0.0], [0.0, 1.426748, 2.00845], [0.0, 0.0, 4.0169], [0.0, 1.426748, 6.02535], [0.0, 0.0, 8.0338], [0.0, 1.426748, 10.04225], [-1.2356, 2.140122, 0.0], [-1.2356, 3.56687, 2.00845], [-1.2356, 2.140122, 4.0169], [-1.2356, 3.56687, 6.02535], [-1.2356, 2.140122, 8.0338], [-1.2356, 3.56687, 10.04225], [-2.4712, 4.280244, 0.0], [-2.4712, 5.706992, 2.00845], [-2.4712, 4.280244, 4.0169], [-2.4712, 5.706992, 6.02535], [-2.4712, 4.280244, 8.0338], [-2.4712, 5.706992, 10.04225], [-3.7068, 6.420366, 0.0], [-3.7068, 7.847114, 2.00845], [-3.7068, 6.420366, 4.0169], [-3.7068, 7.847114, 6.02535], [-3.7068, 6.420366, 8.0338], [-3.7068, 7.847114, 10.04225], [2.4712, 0.0, 0.0], [2.4712, 1.426748, 2.00845], [2.4712, 0.0, 4.0169], [2.4712, 1.426748, 6.02535], [2.4712, 0.0, 8.0338], [2.4712, 1.426748, 10.04225], [1.2356, 2.140122, 0.0], [1.2356, 3.56687, 2.00845], [1.2356, 2.140122, 4.0169], [1.2356, 3.56687, 6.02535], [1.2356, 2.140122, 8.0338], [1.2356, 3.56687, 10.04225], [0.0, 4.280244, 0.0], [0.0, 5.706992, 2.00845], [0.0, 4.280244, 4.0169], [0.0, 5.706992, 6.02535], [0.0, 4.280244, 8.0338], [0.0, 5.706992, 10.04225], [-1.2356, 6.420366, 0.0], [-1.2356, 7.847114, 2.00845], [-1.2356, 6.420366, 4.0169], [-1.2356, 7.847114, 6.02535], [-1.2356, 6.420366, 8.0338], [-1.2356, 7.847114, 10.04225], [4.9424, 0.0, 0.0], [4.9424, 1.426748, 2.00845], [4.9424, 0.0, 4.0169], [4.9424, 1.426748, 6.02535], [4.9424, 0.0, 8.0338], [4.9424, 1.426748, 10.04225], [3.7068, 2.140122, 0.0], [3.7068, 3.56687, 2.00845], [3.7068, 2.140122, 4.0169], [3.7068, 3.56687, 6.02535], [3.7068, 2.140122, 8.0338], [3.7068, 3.56687, 10.04225], [2.4712, 4.280244, 0.0], [2.4712, 5.706992, 2.00845], [2.4712, 4.280244, 4.0169], [2.4712, 5.706992, 6.02535], [2.4712, 4.280244, 8.0338], [2.4712, 5.706992, 10.04225], [1.2356, 6.420366, 0.0], [1.2356, 7.847114, 2.00845], [1.2356, 6.420366, 4.0169], [1.2356, 7.847114, 6.02535], [1.2356, 6.420366, 8.0338], [1.2356, 7.847114, 10.04225], [7.4136, 0.0, 0.0], [7.4136, 1.426748, 2.00845], [7.4136, 0.0, 4.0169], [7.4136, 1.426748, 6.02535], [7.4136, 0.0, 8.0338], [7.4136, 1.426748, 10.04225], [6.178, 2.140122, 0.0], [6.178, 3.56687, 2.00845], [6.178, 2.140122, 4.0169], [6.178, 3.56687, 6.02535], [6.178, 2.140122, 8.0338], [6.178, 3.56687, 10.04225], [4.9424, 4.280244, 0.0], [4.9424, 5.706992, 2.00845], [4.9424, 4.280244, 4.0169], [4.9424, 5.706992, 6.02535], [4.9424, 4.280244, 8.0338], [4.9424, 5.706992, 10.04225], [3.7068, 6.420366, 0.0], [3.7068, 7.847114, 2.00845], [3.7068, 6.420366, 4.0169], [3.7068, 7.847114, 6.02535], [3.7068, 6.420366, 8.0338], [3.7068, 7.847114, 10.04225]]}, "relaxed_by_dft_angstrom": {"symbols": ["Co", "Co", "Co", "Co", "Co", "Co", "Co", "Co", "Co", "Co", "Co", "Co", "Co", "Co", "Co", "Co", "Co", "Co", "Co", "Co", "Co", "Co", "Co", "Co", "Co", "Co", "Co", "Co", "Co", "Co", "Co", "Co", "Co", "Co", "Co", "Co", "Co", "Co", "Co", "Co", "Co", "Co", "Co", "Co", "Co", "Co", "Co", "Co", "Co", "Co", "Co", "Co", "Co", "Co", "Co", "Co", "Co", "Co", "Co", "Co", "Co", "Co", "Co", "Co", "Co", "Co", "Co", "Co", "Co", "Co", "Co", "Co", "Co", "Co", "Co", "Co", "Co", "Co", "Co", "Co", "Co", "Co", "Co", "Co", "Co", "Co", "Co", "Co", "Co", "Co", "Co", "Co", "Co", "Co", "Co", "Co"], "cell": [[9.8848, 0.0, 0.0], [-4.9424, 8.560488, 0.0], [0.0, 0.0, 12.0507]], "positions": [[-0.0, 0.0, -0.0], [-0.0, 1.426748, 2.00845], [-0.0, 0.0, 4.0169], [-0.0, 1.426748, 6.02535], [-0.0, 0.0, 8.0338], [-0.0, 1.426748, 10.04225], [-1.2356, 2.140122, -0.0], [-1.2356, 3.56687, 2.00845], [-1.2356, 2.140122, 4.0169], [-1.2356, 3.56687, 6.02535], [-1.2356, 2.140122, 8.0338], [-1.2356, 3.56687, 10.04225], [-2.4712, 4.280244, -0.0], [-2.4712, 5.706992, 2.00845], [-2.4712, 4.280244, 4.0169], [-2.4712, 5.706992, 6.02535], [-2.4712, 4.280244, 8.0338], [-2.4712, 5.706992, 10.04225], [-3.7068, 6.420366, -0.0], [-3.7068, 7.847114, 2.00845], [-3.7068, 6.420366, 4.0169], [-3.7068, 7.847114, 6.02535], [-3.7068, 6.420366, 8.0338], [-3.7068, 7.847114, 10.04225], [2.4712, 0.0, -0.0], [2.4712, 1.426748, 2.00845], [2.4712, 0.0, 4.0169], [2.4712, 1.426748, 6.02535], [2.4712, 0.0, 8.0338], [2.4712, 1.426748, 10.04225], [1.2356, 2.140122, -0.0], [1.2356, 3.56687, 2.00845], [1.2356, 2.140122, 4.0169], [1.2356, 3.56687, 6.02535], [1.2356, 2.140122, 8.0338], [1.2356, 3.56687, 10.04225], [-0.0, 4.280244, -0.0], [-0.0, 5.706992, 2.00845], [-0.0, 4.280244, 4.0169], [-0.0, 5.706992, 6.02535], [-0.0, 4.280244, 8.0338], [-0.0, 5.706992, 10.04225], [-1.2356, 6.420366, -0.0], [-1.2356, 7.847114, 2.00845], [-1.2356, 6.420366, 4.0169], [-1.2356, 7.847114, 6.02535], [-1.2356, 6.420366, 8.0338], [-1.2356, 7.847114, 10.04225], [4.9424, 0.0, -0.0], [4.9424, 1.426748, 2.00845], [4.9424, 0.0, 4.0169], [4.9424, 1.426748, 6.02535], [4.9424, 0.0, 8.0338], [4.9424, 1.426748, 10.04225], [3.7068, 2.140122, -0.0], [3.7068, 3.56687, 2.00845], [3.7068, 2.140122, 4.0169], [3.7068, 3.56687, 6.02535], [3.7068, 2.140122, 8.0338], [3.7068, 3.56687, 10.04225], [2.4712, 4.280244, -0.0], [2.4712, 5.706992, 2.00845], [2.4712, 4.280244, 4.0169], [2.4712, 5.706992, 6.02535], [2.4712, 4.280244, 8.0338], [2.4712, 5.706992, 10.04225], [1.2356, 6.420366, -0.0], [1.2356, 7.847114, 2.00845], [1.2356, 6.420366, 4.0169], [1.2356, 7.847114, 6.02535], [1.2356, 6.420366, 8.0338], [1.2356, 7.847114, 10.04225], [7.4136, 0.0, -0.0], [7.4136, 1.426748, 2.00845], [7.4136, 0.0, 4.0169], [7.4136, 1.426748, 6.02535], [7.4136, 0.0, 8.0338], [7.4136, 1.426748, 10.04225], [6.178, 2.140122, -0.0], [6.178, 3.56687, 2.00845], [6.178, 2.140122, 4.0169], [6.178, 3.56687, 6.02535], [6.178, 2.140122, 8.0338], [6.178, 3.56687, 10.04225], [4.9424, 4.280244, -0.0], [4.9424, 5.706992, 2.00845], [4.9424, 4.280244, 4.0169], [4.9424, 5.706992, 6.02535], [4.9424, 4.280244, 8.0338], [4.9424, 5.706992, 10.04225], [3.7068, 6.420366, -0.0], [3.7068, 7.847114, 2.00845], [3.7068, 6.420366, 4.0169], [3.7068, 7.847114, 6.02535], [3.7068, 6.420366, 8.0338], [3.7068, 7.847114, 10.04225]]}}, {"cell": "grain with one Hf", "site": "in place of one Co, 12 neighbours at 2.57–2.59 Å and the next at 3.44, -0.3 µB", "energy_from_the_grain_eV": 0.0, "dft_version": "0.2.0", "k_mesh": [7, 7, 5], "energy_eV": -503227.31125136535, "stress_GPa": [[-2.2577, -0.0, -0.0], [-0.0, -2.2577, -0.0], [-0.0, -0.0, -2.8448]], "total_site_moment_bohr_magnetons": 177.01, "start_made_by": "relaxation in the learned potential PET-OMat", "start_angstrom": {"symbols": ["Hf", "Co", "Co", "Co", "Co", "Co", "Co", "Co", "Co", "Co", "Co", "Co", "Co", "Co", "Co", "Co", "Co", "Co", "Co", "Co", "Co", "Co", "Co", "Co", "Co", "Co", "Co", "Co", "Co", "Co", "Co", "Co", "Co", "Co", "Co", "Co", "Co", "Co", "Co", "Co", "Co", "Co", "Co", "Co", "Co", "Co", "Co", "Co", "Co", "Co", "Co", "Co", "Co", "Co", "Co", "Co", "Co", "Co", "Co", "Co", "Co", "Co", "Co", "Co", "Co", "Co", "Co", "Co", "Co", "Co", "Co", "Co", "Co", "Co", "Co", "Co", "Co", "Co", "Co", "Co", "Co", "Co", "Co", "Co", "Co", "Co", "Co", "Co", "Co", "Co", "Co", "Co", "Co", "Co", "Co", "Co"], "cell": [[9.8848, 0.0, 0.0], [-4.9424, 8.560488, 0.0], [0.0, 0.0, 12.0507]], "positions": [[0.000944, 0.003896, 0.004883], [0.000944, 1.488027, 2.110747], [0.000944, 0.003896, 4.029486], [0.000944, 1.432401, 6.030233], [0.000944, 0.003896, 8.030981], [0.000944, 1.488027, 9.949719], [-1.270271, 2.225064, 0.004883], [-1.235961, 3.581269, 2.028301], [-1.248548, 2.149785, 4.044498], [-1.233883, 3.576494, 6.030233], [-1.248548, 2.149785, 8.015968], [-1.235961, 3.581269, 10.032165], [-2.464069, 4.287712, 0.004883], [-2.461813, 5.704507, 2.028301], [-2.47268, 4.282741, 4.028069], [-2.464909, 5.708694, 6.030233], [-2.47268, 4.282741, 8.032397], [-2.461813, 5.704507, 10.032165], [-3.653476, 6.352896, 0.004883], [-3.656161, 7.822319, 2.110747], [-3.707808, 6.409348, 4.044498], [-3.704335, 7.850132, 6.030233], [-3.707808, 6.409348, 8.015968], [-3.656161, 7.822319, 9.949719], [2.560139, -0.005783, 0.004883], [2.453416, 1.419832, 1.99432], [2.484084, 0.013044, 4.044498], [2.478813, 1.434495, 6.030233], [2.484084, 0.013044, 8.015968], [2.453416, 1.419832, 10.066146], [1.272159, 2.225064, 0.004883], [1.237849, 3.581269, 2.028301], [1.250436, 2.149785, 4.044498], [1.235771, 3.576494, 6.030233], [1.250436, 2.149785, 8.015968], [1.237849, 3.581269, 10.032165], [0.000944, 4.293356, 0.004883], [0.000944, 5.710888, 2.018817], [0.000944, 4.284769, 4.026835], [0.000944, 5.710888, 6.030233], [0.000944, 4.284769, 8.033631], [0.000944, 5.710888, 10.041649], [-1.226675, 6.419654, 0.004883], [-1.224908, 7.846889, 2.028301], [-1.234112, 6.423948, 4.026835], [-1.230082, 7.847477, 6.030233], [-1.234112, 6.423948, 8.033631], [-1.224908, 7.846889, 10.032165], [4.943344, -0.003248, 0.004883], [4.943344, 1.428141, 2.01294], [4.943344, 0.006695, 4.028069], [4.943344, 1.433602, 6.030233], [4.943344, 0.006695, 8.032397], [4.943344, 1.428141, 10.047526], [3.713973, 2.147614, 0.004883], [3.705576, 3.572018, 2.01294], [3.70879, 2.144622, 4.012808], [3.710305, 3.569288, 6.030233], [3.70879, 2.144622, 8.047658], [3.705576, 3.572018, 10.047526], [2.465957, 4.287712, 0.004883], [2.463701, 5.704507, 2.028301], [2.474568, 4.282741, 4.028069], [2.466797, 5.708694, 6.030233], [2.474568, 4.282741, 8.032397], [2.463701, 5.704507, 10.032165], [1.228563, 6.419654, 0.004883], [1.226796, 7.846889, 2.028301], [1.236, 6.423948, 4.026835], [1.23197, 7.847477, 6.030233], [1.236, 6.423948, 8.033631], [1.226796, 7.846889, 10.032165], [7.326549, -0.005783, 0.004883], [7.433272, 1.419832, 1.99432], [7.402604, 0.013044, 4.044498], [7.407875, 1.434495, 6.030233], [7.402604, 0.013044, 8.015968], [7.433272, 1.419832, 10.066146], [6.172715, 2.147614, 0.004883], [6.181112, 3.572018, 2.01294], [6.177898, 2.144622, 4.012808], [6.176383, 3.569288, 6.030233], [6.177898, 2.144622, 8.047658], [6.181112, 3.572018, 10.047526], [4.943344, 4.276948, 0.004883], [4.943344, 5.732513, 1.99432], [4.943344, 4.282933, 4.012808], [4.943344, 5.703188, 6.030233], [4.943344, 4.282933, 8.047658], [4.943344, 5.732513, 10.066146], [3.655364, 6.352896, 0.004883], [3.658049, 7.822319, 2.110747], [3.709696, 6.409348, 4.044498], [3.706223, 7.850132, 6.030233], [3.709696, 6.409348, 8.015968], [3.658049, 7.822319, 9.949719]]}, "relaxed_by_dft_angstrom": {"symbols": ["Hf", "Co", "Co", "Co", "Co", "Co", "Co", "Co", "Co", "Co", "Co", "Co", "Co", "Co", "Co", "Co", "Co", "Co", "Co", "Co", "Co", "Co", "Co", "Co", "Co", "Co", "Co", "Co", "Co", "Co", "Co", "Co", "Co", "Co", "Co", "Co", "Co", "Co", "Co", "Co", "Co", "Co", "Co", "Co", "Co", "Co", "Co", "Co", "Co", "Co", "Co", "Co", "Co", "Co", "Co", "Co", "Co", "Co", "Co", "Co", "Co", "Co", "Co", "Co", "Co", "Co", "Co", "Co", "Co", "Co", "Co", "Co", "Co", "Co", "Co", "Co", "Co", "Co", "Co", "Co", "Co", "Co", "Co", "Co", "Co", "Co", "Co", "Co", "Co", "Co", "Co", "Co", "Co", "Co", "Co", "Co"], "cell": [[9.8848, 0.0, 0.0], [-4.9424, 8.560488, 0.0], [0.0, 0.0, 12.0507]], "positions": [[0.000944, 0.003896, 0.004883], [0.000944, 1.489177, 2.129538], [0.000944, 0.003896, 4.031026], [0.000944, 1.438559, 6.030233], [0.000944, 0.003896, 8.02944], [0.000944, 1.489177, 9.930928], [-1.271816, 2.237579, 0.004883], [-1.236995, 3.585061, 2.025615], [-1.251427, 2.151618, 4.047596], [-1.231619, 3.578787, 6.030233], [-1.251427, 2.151618, 8.01287], [-1.236995, 3.585061, 10.034851], [-2.46538, 4.286955, 0.004883], [-2.459046, 5.701715, 2.025615], [-2.473685, 4.282161, 4.033713], [-2.461792, 5.709508, 6.030233], [-2.473685, 4.282161, 8.026753], [-2.459046, 5.701715, 10.034851], [-3.64341, 6.345301, 0.004883], [-3.655165, 7.821744, 2.129538], [-3.70766, 6.405938, 4.047596], [-3.699001, 7.847053, 6.030233], [-3.70766, 6.405938, 8.01287], [-3.655165, 7.821744, 9.930928], [2.571749, -0.010703, 0.004883], [2.442965, 1.413798, 1.982007], [2.487111, 0.01462, 4.047596], [2.478954, 1.434576, 6.030233], [2.487111, 0.01462, 8.01287], [2.442965, 1.413798, 10.078459], [1.273704, 2.237579, 0.004883], [1.238883, 3.585061, 2.025615], [1.253315, 2.151618, 4.047596], [1.233507, 3.578787, 6.030233], [1.253315, 2.151618, 8.01287], [1.238883, 3.585061, 10.034851], [0.000944, 4.307781, 0.004883], [0.000944, 5.710888, 2.032368], [0.000944, 4.281501, 4.0307], [0.000944, 5.710888, 6.030233], [0.000944, 4.281501, 8.029766], [0.000944, 5.710888, 10.028098], [-1.214182, 6.412442, 0.004883], [-1.221107, 7.845889, 2.025615], [-1.236942, 6.425582, 4.0307], [-1.229229, 7.84437, 6.030233], [-1.236942, 6.425582, 8.029766], [-1.221107, 7.845889, 10.034851], [4.943344, -0.001734, 0.004883], [4.943344, 1.429628, 2.015576], [4.943344, 0.007856, 4.033713], [4.943344, 1.432969, 6.030233], [4.943344, 0.007856, 8.026753], [4.943344, 1.429628, 10.04489], [3.719073, 2.150559, 0.004883], [3.706864, 3.571274, 2.015576], [3.7108, 2.145783, 4.007451], [3.709757, 3.569604, 6.030233], [3.7108, 2.145783, 8.053015], [3.706864, 3.571274, 10.04489], [2.467268, 4.286955, 0.004883], [2.460934, 5.701715, 2.025615], [2.475573, 4.282161, 4.033713], [2.46368, 5.709508, 6.030233], [2.475573, 4.282161, 8.026753], [2.460934, 5.701715, 10.034851], [1.21607, 6.412442, 0.004883], [1.222995, 7.845889, 2.025615], [1.23883, 6.425582, 4.0307], [1.231117, 7.84437, 6.030233], [1.23883, 6.425582, 8.029766], [1.222995, 7.845889, 10.034851], [7.314939, -0.010703, 0.004883], [7.443723, 1.413798, 1.982007], [7.399577, 0.01462, 4.047596], [7.407734, 1.434576, 6.030233], [7.399577, 0.01462, 8.01287], [7.443723, 1.413798, 10.078459], [6.167615, 2.150559, 0.004883], [6.179824, 3.571274, 2.015576], [6.175888, 2.145783, 4.007451], [6.176931, 3.569604, 6.030233], [6.175888, 2.145783, 8.053015], [6.179824, 3.571274, 10.04489], [4.943344, 4.271059, 0.004883], [4.943344, 5.744582, 1.982007], [4.943344, 4.280612, 4.007451], [4.943344, 5.703025, 6.030233], [4.943344, 4.280612, 8.053015], [4.943344, 5.744582, 10.078459], [3.645298, 6.345301, 0.004883], [3.657053, 7.821744, 2.129538], [3.709548, 6.405938, 4.047596], [3.700889, 7.847053, 6.030233], [3.709548, 6.405938, 8.01287], [3.657053, 7.821744, 9.930928]]}}, {"cell": "clean (11-22) twin boundary", "dft_version": "0.2.0", "k_mesh": [5, 5, 2], "energy_eV": -410519.5424346271, "stress_GPa": [[1.3604, -0.0, -0.0], [-0.0, 0.4799, -0.1752], [-0.0, -0.1752, 0.0908]], "total_site_moment_bohr_magnetons": 152.52, "start_made_by": "relaxation in the learned potential PET-OMat", "start_angstrom": {"symbols": ["Co", "Co", "Co", "Co", "Co", "Co", "Co", "Co", "Co", "Co", "Co", "Co", "Co", "Co", "Co", "Co", "Co", "Co", "Co", "Co", "Co", "Co", "Co", "Co", "Co", "Co", "Co", "Co", "Co", "Co", "Co", "Co", "Co", "Co", "Co", "Co", "Co", "Co", "Co", "Co", "Co", "Co", "Co", "Co", "Co", "Co", "Co", "Co", "Co", "Co", "Co", "Co", "Co", "Co", "Co", "Co", "Co", "Co", "Co", "Co", "Co", "Co", "Co", "Co", "Co", "Co", "Co", "Co", "Co", "Co", "Co", "Co", "Co", "Co", "Co", "Co", "Co", "Co", "Co", "Co"], "cell": [[4.280244, 4.716176, -0.0], [-4.280244, 4.716176, -0.0], [0.0, 0.786029, 21.322806]], "positions": [[0.723944, 2.575243, 16.57412], [1.429356, 4.933331, 16.57412], [-1.423323, 6.639956, 17.659697], [-0.703622, 8.998044, 17.659697], [-3.556902, 5.983425, 18.693677], [1.429957, 3.625337, 18.693677], [2.86173, 5.321001, 19.757704], [-0.70843, 7.679089, 19.757704], [0.722395, 4.665199, 20.803039], [-2.849339, 7.023287, 20.803039], [2.862517, 3.218918, 0.538792], [-0.709217, 5.577006, 0.538792], [0.721608, 2.563116, 1.584127], [-2.848552, 4.921204, 1.584127], [-1.41678, 6.616868, 2.648154], [3.570079, 4.25878, 2.648154], [0.716799, 1.244161, 3.682134], [1.4365, 3.602249, 3.682134], [-1.416178, 5.308874, 4.767712], [-0.710766, 7.666962, 4.767712], [3.580911, 5.60091, 15.579038], [-1.427612, 7.958998, 15.579038], [0.703545, 3.863299, 14.423604], [-2.830489, 6.221387, 14.423604], [-1.425213, 7.945922, 13.262714], [-0.701731, 5.587834, 13.262714], [0.724181, 2.568097, 12.275909], [1.429119, 4.926185, 12.275909], [-1.421159, 6.626844, 11.177672], [-0.705785, 8.984932, 11.177672], [0.718963, 1.257273, 10.164159], [1.434337, 3.615361, 10.164159], [-1.415941, 5.31602, 9.065922], [-0.711003, 7.674108, 9.065922], [0.714909, 4.65437, 8.079118], [1.438391, 2.296283, 8.079118], [2.843667, 4.020818, 6.918227], [-0.690367, 6.378906, 6.918227], [1.440789, 2.283207, 5.762793], [-3.567734, 4.641295, 5.762793], [0.723944, 7.291419, 16.57412], [-2.850888, 4.933331, 16.57412], [2.856921, 6.639956, 17.659697], [-0.703622, 4.281868, 17.659697], [0.723342, 5.983425, 18.693677], [1.429957, 8.341513, 18.693677], [-1.418514, 5.321001, 19.757704], [-0.70843, 2.962913, 19.757704], [0.722395, 9.381375, 20.803039], [1.430905, 7.023287, 20.803039], [-1.417727, 3.218918, 0.538792], [-0.709217, 0.86083, 0.538792], [0.721608, 7.279292, 1.584127], [1.431692, 4.921204, 1.584127], [-1.41678, 1.900692, 2.648154], [-0.710165, 4.25878, 2.648154], [0.716799, 5.960337, 3.682134], [-2.843743, 3.602249, 3.682134], [2.864065, 5.308874, 4.767712], [-0.710766, 2.950786, 4.767712], [-0.699333, 5.60091, 15.579038], [-1.427612, 3.242822, 15.579038], [0.703545, 8.579475, 14.423604], [1.449755, 6.221387, 14.423604], [-1.425213, 3.229747, 13.262714], [3.578513, 5.587834, 13.262714], [0.724181, 7.284273, 12.275909], [-2.851125, 4.926185, 12.275909], [2.859085, 6.626844, 11.177672], [-0.705785, 4.268756, 11.177672], [0.718963, 5.973449, 10.164159], [-2.845907, 3.615361, 10.164159], [2.864303, 5.31602, 9.065922], [-0.711003, 2.957932, 9.065922], [-3.565335, 4.65437, 8.079118], [1.438391, 7.012458, 8.079118], [-1.436577, 4.020818, 6.918227], [-0.690367, 1.66273, 6.918227], [1.440789, 6.999383, 5.762793], [0.71251, 4.641295, 5.762793]]}, "relaxed_by_dft_angstrom": {"symbols": ["Co", "Co", "Co", "Co", "Co", "Co", "Co", "Co", "Co", "Co", "Co", "Co", "Co", "Co", "Co", "Co", "Co", "Co", "Co", "Co", "Co", "Co", "Co", "Co", "Co", "Co", "Co", "Co", "Co", "Co", "Co", "Co", "Co", "Co", "Co", "Co", "Co", "Co", "Co", "Co", "Co", "Co", "Co", "Co", "Co", "Co", "Co", "Co", "Co", "Co", "Co", "Co", "Co", "Co", "Co", "Co", "Co", "Co", "Co", "Co", "Co", "Co", "Co", "Co", "Co", "Co", "Co", "Co", "Co", "Co", "Co", "Co", "Co", "Co", "Co", "Co", "Co", "Co", "Co", "Co"], "cell": [[4.280244, 4.716176, 0.0], [-4.280244, 4.716176, 0.0], [0.0, 0.786029, 21.322806]], "positions": [[0.732962, 2.529974, 16.562484], [1.420337, 4.888062, 16.562484], [-1.426936, 6.599823, 17.658093], [-0.700009, 8.957911, 17.658093], [-3.56011, 5.962594, 18.68955], [1.433165, 3.604506, 18.68955], [2.861705, 5.31477, 19.758347], [-0.708406, 7.672858, 19.758347], [0.724321, 4.660887, 20.80102], [-2.851266, 7.018975, 20.80102], [2.864443, 3.22323, 0.540811], [-0.711144, 5.581318, 0.540811], [0.721583, 2.569347, 1.583484], [-2.848528, 4.927435, 1.583484], [-1.419988, 6.637699, 2.652281], [3.573287, 4.279611, 2.652281], [0.713186, 1.284294, 3.683738], [1.440113, 3.642382, 3.683738], [-1.40716, 5.354143, 4.779347], [-0.719785, 7.712231, 4.779347], [3.563577, 5.572901, 15.574572], [-1.410278, 7.930989, 15.574572], [0.697778, 3.814383, 14.421093], [-2.824722, 6.172471, 14.421093], [-1.410593, 7.943969, 13.262418], [-0.716351, 5.585881, 13.262418], [0.733114, 2.537089, 12.284213], [1.420186, 4.895177, 12.284213], [-1.429402, 6.611504, 11.176826], [-0.697543, 8.969592, 11.176826], [0.71072, 1.272613, 10.165005], [1.442579, 3.630701, 10.165005], [-1.407008, 5.347028, 9.057618], [-0.719936, 7.705116, 9.057618], [0.729529, 4.656324, 8.079413], [1.423771, 2.298236, 8.079413], [2.8379, 4.069734, 6.920738], [-0.6846, 6.427822, 6.920738], [1.423455, 2.311216, 5.76726], [-3.5504, 4.669304, 5.76726], [0.732962, 7.24615, 16.562484], [-2.859907, 4.888062, 16.562484], [2.853308, 6.599823, 17.658093], [-0.700009, 4.241735, 17.658093], [0.720134, 5.962594, 18.68955], [1.433165, 8.320682, 18.68955], [-1.418539, 5.31477, 19.758347], [-0.708406, 2.956682, 19.758347], [0.724321, 9.377063, 20.80102], [1.428978, 7.018975, 20.80102], [-1.415801, 3.22323, 0.540811], [-0.711144, 0.865142, 0.540811], [0.721583, 7.285523, 1.583484], [1.431716, 4.927435, 1.583484], [-1.419988, 1.921523, 2.652281], [-0.706957, 4.279611, 2.652281], [0.713186, 6.00047, 3.683738], [-2.840131, 3.642382, 3.683738], [2.873084, 5.354143, 4.779347], [-0.719785, 2.996055, 4.779347], [-0.716667, 5.572901, 15.574572], [-1.410278, 3.214813, 15.574572], [0.697778, 8.530559, 14.421093], [1.455522, 6.172471, 14.421093], [-1.410593, 3.227793, 13.262418], [3.563893, 5.585881, 13.262418], [0.733114, 7.253265, 12.284213], [-2.860058, 4.895177, 12.284213], [2.850842, 6.611504, 11.176826], [-0.697543, 4.253416, 11.176826], [0.71072, 5.988789, 10.165005], [-2.837665, 3.630701, 10.165005], [2.873236, 5.347028, 9.057618], [-0.719936, 2.98894, 9.057618], [-3.550715, 4.656324, 8.079413], [1.423771, 7.014412, 8.079413], [-1.442344, 4.069734, 6.920738], [-0.6846, 1.711646, 6.920738], [1.423455, 7.027392, 5.76726], [0.729844, 4.669304, 5.76726]]}}, {"cell": "(11-22) twin boundary with one Hf", "site": "in place of one Co, 0.1 Å from site 3, with like sites only 2.48 Å apart, 12 neighbours at 2.57–2.68 Å and the next at 3.32, -0.3 µB", "energy_from_the_grain_eV": -0.474, "dft_version": "0.2.0", "k_mesh": [5, 5, 2], "energy_eV": -421121.08239384944, "stress_GPa": [[-1.2787, -0.5614, -0.008], [-0.5614, -1.9083, -0.014], [-0.008, -0.014, -2.4824]], "total_site_moment_bohr_magnetons": 148.54, "start_made_by": "relaxation in the learned potential PET-OMat", "start_angstrom": {"symbols": ["Co", "Co", "Co", "Co", "Co", "Co", "Co", "Co", "Co", "Co", "Co", "Co", "Co", "Co", "Co", "Co", "Co", "Co", "Co", "Co", "Co", "Co", "Co", "Co", "Co", "Co", "Co", "Co", "Co", "Co", "Co", "Co", "Co", "Co", "Co", "Co", "Co", "Co", "Co", "Co", "Co", "Co", "Co", "Co", "Co", "Co", "Co", "Co", "Co", "Co", "Co", "Co", "Co", "Co", "Co", "Co", "Co", "Co", "Co", "Co", "Co", "Co", "Co", "Hf", "Co", "Co", "Co", "Co", "Co", "Co", "Co", "Co", "Co", "Co", "Co", "Co", "Co", "Co", "Co", "Co"], "cell": [[4.280244, 4.716176, 0.0], [-4.280244, 4.716176, 0.0], [0.0, 0.786029, 21.322806]], "positions": [[0.767627, 2.532048, 16.608885], [1.422006, 4.845325, 16.673068], [-1.420747, 6.605823, 17.698023], [-0.703584, 8.964787, 17.704934], [-3.564361, 5.964253, 18.726607], [1.435629, 3.595332, 18.747549], [2.858105, 5.321236, 19.788352], [-0.704591, 7.676612, 19.793349], [0.718245, 4.660542, 20.831776], [-2.851681, 7.01691, 20.833789], [2.859704, 3.225407, 0.561007], [-0.712286, 5.582676, 0.56392], [0.71678, 2.569922, 1.600471], [-2.849036, 4.927361, 1.601093], [-1.425076, 6.638408, 2.663106], [3.57164, 4.280399, 2.662136], [0.70763, 1.28386, 3.688434], [1.439442, 3.642887, 3.687401], [-1.411538, 5.354669, 4.778654], [-0.720895, 7.713746, 4.7781], [3.675569, 5.567455, 15.63495], [-1.380544, 7.965676, 15.580161], [0.610645, 3.656976, 14.426996], [-2.772263, 6.172419, 14.425121], [-1.381044, 7.986294, 13.267947], [-0.774226, 5.587004, 13.221981], [0.768187, 2.545281, 12.248651], [1.42314, 4.857128, 12.184627], [-1.423237, 6.624279, 11.147377], [-0.70024, 8.982248, 11.140139], [0.706214, 1.280008, 10.139938], [1.445188, 3.626809, 10.115338], [-1.407974, 5.359305, 9.036067], [-0.716302, 7.714802, 9.032894], [0.723722, 4.660916, 8.058967], [1.422865, 2.29868, 8.056512], [2.832416, 4.074473, 6.910904], [-0.685971, 6.431592, 6.906762], [1.422488, 2.311291, 5.756535], [-3.554071, 4.667768, 5.760603], [0.707374, 7.278402, 16.648711], [-2.838419, 4.872748, 16.621637], [2.84973, 6.598951, 17.656865], [-0.690138, 4.240725, 17.717543], [0.722842, 5.96948, 18.735531], [1.440444, 8.322735, 18.741238], [-1.420507, 5.321512, 19.790873], [-0.712453, 2.95154, 19.788026], [0.720585, 9.379612, 20.830025], [1.42834, 7.018803, 20.834834], [-1.420155, 3.22359, 0.561577], [-0.71155, 0.866034, 0.563139], [0.715986, 7.287014, 1.60054], [1.430957, 4.927788, 1.600189], [-1.425169, 1.922158, 2.662775], [-0.708247, 4.280064, 2.662346], [0.707706, 6.000095, 3.687203], [-2.841144, 3.643259, 3.687461], [2.869582, 5.353886, 4.778899], [-0.721231, 2.997687, 4.777937], [-0.777013, 5.565589, 15.624711], [-1.372875, 3.259288, 15.634935], [0.757141, 8.616833, 14.426245], [1.498125, 6.082238, 14.427598], [-1.374133, 3.281295, 13.212544], [3.676009, 5.588715, 13.21274], [0.707765, 7.292221, 12.209327], [-2.837938, 4.885869, 12.234563], [2.847024, 6.617339, 11.189621], [-0.686724, 4.258612, 11.127575], [0.714534, 6.001229, 10.129443], [-2.829627, 3.637965, 10.122226], [2.869809, 5.359533, 9.038539], [-0.72411, 2.989421, 9.037537], [-3.554339, 4.665572, 8.06164], [1.420786, 7.019166, 8.053619], [-1.446978, 4.072958, 6.910087], [-0.685099, 1.715033, 6.90767], [1.423182, 7.025798, 5.755066], [0.725383, 4.668919, 5.758855]]}, "relaxed_by_dft_angstrom": {"symbols": ["Co", "Co", "Co", "Co", "Co", "Co", "Co", "Co", "Co", "Co", "Co", "Co", "Co", "Co", "Co", "Co", "Co", "Co", "Co", "Co", "Co", "Co", "Co", "Co", "Co", "Co", "Co", "Co", "Co", "Co", "Co", "Co", "Co", "Co", "Co", "Co", "Co", "Co", "Co", "Co", "Co", "Co", "Co", "Co", "Co", "Co", "Co", "Co", "Co", "Co", "Co", "Co", "Co", "Co", "Co", "Co", "Co", "Co", "Co", "Co", "Co", "Co", "Co", "Hf", "Co", "Co", "Co", "Co", "Co", "Co", "Co", "Co", "Co", "Co", "Co", "Co", "Co", "Co", "Co", "Co"], "cell": [[4.280244, 4.716176, 0.0], [-4.280244, 4.716176, 0.0], [0.0, 0.786029, 21.322806]], "positions": [[0.776766, 2.531423, 16.626173], [1.4263, 4.834654, 16.692018], [-1.412592, 6.592223, 17.704475], [-0.701989, 8.95284, 17.721071], [-3.565451, 5.961626, 18.728449], [1.439183, 3.591913, 18.76241], [2.856753, 5.322922, 19.796425], [-0.706277, 7.666291, 19.801642], [0.713862, 4.658434, 20.83449], [-2.852911, 7.009356, 20.840405], [2.853559, 3.22597, 0.565369], [-0.712809, 5.586022, 0.572263], [0.711307, 2.573604, 1.601974], [-2.850249, 4.929961, 1.601653], [-1.431954, 6.640915, 2.664673], [3.571296, 4.280629, 2.662436], [0.702011, 1.291598, 3.68874], [1.437077, 3.651215, 3.688562], [-1.41626, 5.362379, 4.77825], [-0.724072, 7.7228, 4.777913], [3.698919, 5.555153, 15.642943], [-1.360811, 7.982269, 15.583783], [0.625559, 3.619044, 14.430348], [-2.765418, 6.164643, 14.428385], [-1.367432, 8.021312, 13.263586], [-0.776078, 5.591656, 13.212961], [0.777567, 2.555897, 12.233023], [1.422408, 4.860528, 12.164548], [-1.41797, 6.61659, 11.136339], [-0.700217, 8.975827, 11.123445], [0.703385, 1.283883, 10.13904], [1.447323, 3.630706, 10.099382], [-1.408487, 5.359428, 9.021497], [-0.724728, 7.708895, 9.020398], [0.719272, 4.655926, 8.056723], [1.41855, 2.287076, 8.051531], [2.825442, 4.083574, 6.904648], [-0.68701, 6.442626, 6.897564], [1.419127, 2.320752, 5.751213], [-3.55983, 4.677334, 5.759668], [0.70281, 7.28629, 16.670884], [-2.834656, 4.861792, 16.629195], [2.845353, 6.591959, 17.657163], [-0.694057, 4.224071, 17.730564], [0.720266, 5.963434, 18.740983], [1.443009, 8.312343, 18.75285], [-1.421994, 5.320379, 19.801647], [-0.7101, 2.940764, 19.796395], [0.713424, 9.378176, 20.833622], [1.427725, 7.017732, 20.842695], [-1.425154, 3.22481, 0.564168], [-0.713714, 0.865844, 0.571747], [0.710769, 7.292662, 1.603054], [1.429054, 4.929169, 1.601883], [-1.432559, 1.924764, 2.663178], [-0.709296, 4.279603, 2.662655], [0.701224, 6.008129, 3.686843], [-2.843279, 3.652869, 3.689541], [2.865427, 5.362133, 4.776459], [-0.724098, 3.006356, 4.778795], [-0.777651, 5.553093, 15.628918], [-1.369742, 3.248175, 15.635515], [0.809869, 8.64162, 14.426283], [1.489237, 6.068981, 14.429338], [-1.369925, 3.282248, 13.220065], [3.700569, 5.58657, 13.205586], [0.699204, 7.309138, 12.191453], [-2.835234, 4.882441, 12.229159], [2.839591, 6.613844, 11.19204], [-0.692236, 4.244815, 11.115302], [0.708858, 6.002253, 10.122715], [-2.829472, 3.632497, 10.112187], [2.86674, 5.364921, 9.029379], [-0.72314, 2.983238, 9.026675], [-3.563774, 4.660304, 8.064052], [1.418122, 7.016318, 8.047111], [-1.45444, 4.08254, 6.905419], [-0.689031, 1.721896, 6.899654], [1.421374, 7.035025, 5.745619], [0.720833, 4.679192, 5.753803]]}}, {"cell": "(11-22) twin boundary with one Hf", "site": "in place of one Co, 0.3 Å from site 1, with like sites only 2.31 Å apart, 11 neighbours at 2.47–2.71 Å and the next at 3.01, -0.3 µB", "energy_from_the_grain_eV": -0.473, "dft_version": "0.2.0", "k_mesh": [5, 5, 2], "energy_eV": -421121.0504269854, "stress_GPa": [[-0.9951, 0.0785, 0.1811], [0.0785, -2.5911, -0.1465], [0.1811, -0.1465, -3.0644]], "total_site_moment_bohr_magnetons": 148.91, "start_made_by": "relaxation in the learned potential PET-OMat", "start_angstrom": {"symbols": ["Co", "Co", "Co", "Co", "Co", "Co", "Co", "Co", "Co", "Co", "Co", "Co", "Co", "Co", "Co", "Co", "Co", "Co", "Co", "Co", "Co", "Co", "Co", "Co", "Co", "Co", "Co", "Co", "Co", "Co", "Co", "Co", "Co", "Co", "Co", "Co", "Co", "Co", "Co", "Co", "Co", "Co", "Co", "Co", "Co", "Co", "Co", "Co", "Co", "Co", "Co", "Co", "Co", "Co", "Co", "Co", "Co", "Co", "Co", "Co", "Co", "Co", "Co", "Co", "Co", "Co", "Co", "Co", "Co", "Co", "Co", "Co", "Co", "Co", "Co", "Hf", "Co", "Co", "Co", "Co"], "cell": [[4.280244, 4.716176, 0.0], [-4.280244, 4.716176, 0.0], [0.0, 0.786029, 21.322806]], "positions": [[0.725981, 2.547116, 16.58319], [1.416438, 4.906332, 16.580175], [-1.431797, 6.621435, 17.669908], [-0.699453, 8.981302, 17.667361], [-3.561799, 5.98442, 18.695846], [1.436174, 3.628009, 18.693003], [2.863076, 5.33738, 19.758777], [-0.701655, 7.697614, 19.75464], [0.727465, 4.683212, 20.793091], [-2.842159, 7.047785, 20.79095], [2.874062, 3.24673, 0.526244], [-0.697907, 5.608267, 0.524048], [0.733717, 2.595792, 1.572704], [-2.834118, 4.966138, 1.556744], [-1.405619, 6.671961, 2.628486], [3.593884, 4.31046, 2.625995], [0.74074, 1.318232, 3.678383], [1.47292, 3.683472, 3.66234], [-1.391383, 5.379898, 4.725477], [-0.687385, 7.733495, 4.767475], [3.559761, 5.598006, 15.598167], [-1.422251, 7.954404, 15.600088], [0.685206, 3.803363, 14.454335], [-2.835576, 6.165129, 14.45515], [-1.421016, 7.893586, 13.29866], [-0.732558, 5.537576, 13.297936], [0.712418, 2.499045, 12.328941], [1.409403, 4.854838, 12.339791], [-1.439822, 6.561939, 11.220904], [-0.70793, 8.932895, 11.241098], [0.71524, 1.241491, 10.22777], [1.42615, 3.599192, 10.226846], [-1.378521, 5.278415, 9.066727], [-0.791402, 7.686497, 9.144855], [0.707904, 4.471758, 8.08989], [1.464589, 2.254889, 8.119627], [2.885139, 4.080528, 6.952229], [-0.818474, 6.369533, 6.859335], [1.432868, 2.392607, 5.754859], [-3.479194, 4.662637, 5.794718], [0.726648, 7.263946, 16.582279], [-2.863729, 4.906062, 16.579787], [2.848026, 6.621403, 17.669465], [-0.700061, 4.264381, 17.666215], [0.718199, 5.983279, 18.695357], [1.435951, 8.344258, 18.693043], [-1.417285, 5.337902, 19.758246], [-0.70248, 2.981051, 19.754365], [0.729143, 9.403508, 20.792907], [1.43822, 7.044452, 20.787687], [-1.40868, 3.246199, 0.528126], [-0.69841, 0.895186, 0.526592], [0.735152, 7.311785, 1.555692], [1.453232, 4.951022, 1.549901], [-1.403525, 1.942145, 2.640484], [-0.688271, 4.302547, 2.611216], [0.718439, 6.003869, 3.611941], [-2.826034, 3.697509, 3.618877], [2.940319, 5.350872, 4.765258], [-0.66713, 3.052018, 4.734548], [-0.720762, 5.59884, 15.598269], [-1.422664, 3.237734, 15.596285], [0.684578, 8.522772, 14.451701], [1.441413, 6.164948, 14.453309], [-1.422691, 3.178166, 13.294416], [3.542908, 5.549758, 13.299131], [0.718646, 7.21508, 12.328382], [-2.874476, 4.86078, 12.335242], [2.823981, 6.572111, 11.194176], [-0.724009, 4.202738, 11.219241], [0.684735, 5.91196, 10.250811], [-2.857088, 3.627954, 10.237698], [2.889704, 5.257685, 9.130259], [-0.694022, 2.915825, 9.121474], [-3.567946, 4.746632, 8.123198], [1.335619, 6.959556, 7.960344], [-1.374192, 4.070943, 6.854822], [-0.587586, 1.732315, 6.85289], [1.494665, 7.050936, 5.542093], [0.781381, 4.764782, 5.772528]]}, "relaxed_by_dft_angstrom": {"symbols": ["Co", "Co", "Co", "Co", "Co", "Co", "Co", "Co", "Co", "Co", "Co", "Co", "Co", "Co", "Co", "Co", "Co", "Co", "Co", "Co", "Co", "Co", "Co", "Co", "Co", "Co", "Co", "Co", "Co", "Co", "Co", "Co", "Co", "Co", "Co", "Co", "Co", "Co", "Co", "Co", "Co", "Co", "Co", "Co", "Co", "Co", "Co", "Co", "Co", "Co", "Co", "Co", "Co", "Co", "Co", "Co", "Co", "Co", "Co", "Co", "Co", "Co", "Co", "Co", "Co", "Co", "Co", "Co", "Co", "Co", "Co", "Co", "Co", "Co", "Co", "Hf", "Co", "Co", "Co", "Co"], "cell": [[4.280244, 4.716176, 0.0], [-4.280244, 4.716176, 0.0], [0.0, 0.786029, 21.322806]], "positions": [[0.714668, 2.573563, 16.58657], [1.401193, 4.935353, 16.581811], [-1.446447, 6.644538, 17.666355], [-0.707388, 9.019486, 17.668783], [-3.577734, 6.019296, 18.697306], [1.434492, 3.672464, 18.694465], [2.850094, 5.365614, 19.760929], [-0.707358, 7.736956, 19.749832], [0.709468, 4.700474, 20.783302], [-2.846954, 7.090326, 20.788135], [2.862109, 3.271125, 0.51114], [-0.696635, 5.655151, 0.516452], [0.716942, 2.632213, 1.578997], [-2.834367, 5.030542, 1.551849], [-1.410667, 6.717333, 2.59932], [3.594697, 4.359325, 2.616397], [0.752833, 1.353956, 3.690102], [1.50058, 3.726113, 3.657343], [-1.400392, 5.398561, 4.672223], [-0.676265, 7.720645, 4.791973], [3.546498, 5.654808, 15.593369], [-1.433968, 8.011149, 15.609938], [0.671528, 3.781548, 14.460044], [-2.841427, 6.149966, 14.460678], [-1.420504, 7.818545, 13.315207], [-0.730853, 5.493542, 13.29256], [0.726288, 2.460122, 12.338921], [1.411199, 4.820407, 12.360007], [-1.420168, 6.526276, 11.212508], [-0.710333, 8.893, 11.255823], [0.728409, 1.17195, 10.274779], [1.408304, 3.560951, 10.248176], [-1.322091, 5.18654, 9.097979], [-0.814583, 7.645697, 9.145241], [0.782753, 4.395902, 8.059652], [1.436928, 2.200194, 8.160055], [2.976976, 4.006171, 6.949576], [-0.991534, 6.240325, 6.856089], [1.363178, 2.541326, 5.811652], [-3.370112, 4.676461, 5.840533], [0.714429, 7.287759, 16.587722], [-2.881381, 4.937409, 16.584364], [2.833407, 6.642714, 17.670649], [-0.706867, 4.301151, 17.671666], [0.702163, 6.01332, 18.693376], [1.431088, 8.390753, 18.697669], [-1.430873, 5.369953, 19.756444], [-0.709569, 3.020692, 19.750542], [0.716545, 9.429181, 20.787455], [1.432537, 7.078037, 20.775702], [-1.424282, 3.263997, 0.51387], [-0.698045, 0.94759, 0.519335], [0.733484, 7.344384, 1.541292], [1.46214, 4.99164, 1.533508], [-1.413808, 1.962665, 2.648772], [-0.694482, 4.340483, 2.573243], [0.707631, 5.999772, 3.56956], [-2.847738, 3.751422, 3.592594], [2.990524, 5.323067, 4.788169], [-0.647484, 3.09911, 4.663141], [-0.732023, 5.646915, 15.596811], [-1.439283, 3.293493, 15.616854], [0.673194, 8.50019, 14.456577], [1.434926, 6.149766, 14.457817], [-1.413541, 3.092827, 13.326601], [3.556418, 5.491258, 13.291911], [0.723319, 7.185666, 12.33819], [-2.857374, 4.809405, 12.347508], [2.827519, 6.53047, 11.213158], [-0.727282, 4.153791, 11.245627], [0.714363, 5.850522, 10.265762], [-2.868347, 3.567149, 10.222622], [2.88727, 5.216945, 9.147441], [-0.698837, 2.840215, 9.146374], [-3.51726, 4.726301, 8.169599], [1.277395, 6.910563, 7.893954], [-1.236694, 3.925195, 6.848043], [-0.608926, 1.635107, 6.867504], [1.548101, 7.084266, 5.448001], [0.781325, 4.86923, 5.73952]]}}, {"cell": "(11-22) twin boundary with one Hf", "site": "in place of one Co, 0.3 Å from site 2, with like sites only 2.46 Å apart, 12 neighbours at 2.53–2.74 Å and the next at 3.36, -0.3 µB", "energy_from_the_grain_eV": -0.302, "dft_version": "0.2.0", "k_mesh": [5, 5, 2], "energy_eV": -421120.8342087937, "stress_GPa": [[-0.7593, -0.0707, 0.087], [-0.0707, -2.6761, -0.1113], [0.087, -0.1113, -3.7526]], "total_site_moment_bohr_magnetons": 149.4, "start_made_by": "relaxation in the learned potential PET-OMat", "start_angstrom": {"symbols": ["Co", "Co", "Co", "Co", "Co", "Co", "Co", "Co", "Co", "Co", "Co", "Co", "Co", "Co", "Co", "Co", "Co", "Co", "Co", "Co", "Co", "Co", "Co", "Co", "Co", "Co", "Co", "Co", "Co", "Co", "Co", "Co", "Co", "Co", "Co", "Co", "Co", "Co", "Co", "Co", "Co", "Co", "Co", "Co", "Co", "Co", "Co", "Co", "Co", "Co", "Co", "Co", "Co", "Co", "Co", "Co", "Co", "Co", "Co", "Co", "Co", "Co", "Co", "Co", "Co", "Co", "Co", "Co", "Co", "Co", "Co", "Co", "Hf", "Co", "Co", "Co", "Co", "Co", "Co", "Co"], "cell": [[4.280244, 4.716176, 0.0], [-4.280244, 4.716176, 0.0], [0.0, 0.786029, 21.322806]], "positions": [[0.736724, 2.513585, 16.586457], [1.426016, 4.875533, 16.586661], [-1.420751, 6.574825, 17.678966], [-0.691425, 8.936177, 17.680402], [-3.554051, 5.940007, 18.70208], [1.442783, 3.582132, 18.699866], [2.868232, 5.289132, 19.766095], [-0.698263, 7.647996, 19.763744], [0.731646, 4.63315, 20.800295], [-2.839958, 6.993003, 20.799615], [2.873349, 3.19451, 0.533378], [-0.699053, 5.5528, 0.530131], [0.731434, 2.539864, 1.571051], [-2.836948, 4.897094, 1.568253], [-1.410816, 6.604138, 2.628124], [3.586553, 4.248634, 2.63048], [0.725321, 1.251358, 3.660203], [1.456505, 3.605544, 3.664987], [-1.394658, 5.322823, 4.746028], [-0.703627, 7.669165, 4.733528], [3.565438, 5.549105, 15.610323], [-1.40539, 7.909417, 15.61816], [0.707405, 3.837129, 14.45934], [-2.820531, 6.181879, 14.458585], [-1.417684, 7.986761, 13.324461], [-0.698743, 5.645969, 13.293515], [0.727013, 2.584557, 12.350583], [1.431479, 4.944092, 12.290736], [-1.436317, 6.687145, 11.225429], [-0.677836, 8.982273, 11.29337], [0.761342, 1.33551, 10.235575], [1.375067, 3.633872, 10.240288], [-1.437645, 5.409977, 9.090998], [-0.713479, 7.66001, 9.066355], [0.634707, 4.710563, 8.043124], [1.390988, 2.419235, 8.097813], [2.869125, 4.025253, 6.813901], [-0.723745, 6.414758, 6.894908], [1.437276, 2.263283, 5.744282], [-3.54593, 4.616273, 5.711906], [0.736362, 7.227913, 16.584595], [-2.852339, 4.871571, 16.585922], [2.858685, 6.576281, 17.68187], [-0.69155, 4.220564, 17.676692], [0.72577, 5.939731, 18.702757], [1.442604, 8.298041, 18.699863], [-1.412373, 5.288788, 19.764578], [-0.697898, 2.932521, 19.763649], [0.732078, 9.349386, 20.799992], [1.440367, 6.992435, 20.799385], [-1.408011, 3.193954, 0.533051], [-0.69829, 0.837285, 0.53161], [0.729504, 7.252861, 1.569544], [1.446013, 4.896039, 1.567978], [-1.409849, 1.888649, 2.627526], [-0.692819, 4.251344, 2.62433], [0.723592, 5.957532, 3.657154], [-2.824971, 3.604237, 3.653161], [2.8851, 5.327871, 4.742119], [-0.707458, 2.979084, 4.727468], [-0.717424, 5.550302, 15.59784], [-1.403125, 3.188001, 15.613775], [0.695721, 8.54305, 14.458199], [1.462571, 6.185016, 14.451181], [-1.406745, 3.302608, 13.32156], [3.566927, 5.640075, 13.310352], [0.749411, 7.296197, 12.329411], [-2.858366, 4.93918, 12.326418], [2.852051, 6.716724, 11.274611], [-0.723948, 4.318937, 11.218543], [0.652961, 6.053695, 10.22407], [-2.876636, 3.679216, 10.162389], [2.876795, 5.386785, 9.039576], [-0.740187, 3.131957, 9.073376], [-3.427213, 4.76455, 7.996209], [1.32676, 7.159006, 8.004242], [-1.431539, 4.051742, 6.879601], [-0.634094, 1.763832, 6.812019], [1.43464, 6.97527, 5.731434], [0.748431, 4.631539, 5.752982]]}, "relaxed_by_dft_angstrom": {"symbols": ["Co", "Co", "Co", "Co", "Co", "Co", "Co", "Co", "Co", "Co", "Co", "Co", "Co", "Co", "Co", "Co", "Co", "Co", "Co", "Co", "Co", "Co", "Co", "Co", "Co", "Co", "Co", "Co", "Co", "Co", "Co", "Co", "Co", "Co", "Co", "Co", "Co", "Co", "Co", "Co", "Co", "Co", "Co", "Co", "Co", "Co", "Co", "Co", "Co", "Co", "Co", "Co", "Co", "Co", "Co", "Co", "Co", "Co", "Co", "Co", "Co", "Co", "Co", "Co", "Co", "Co", "Co", "Co", "Co", "Co", "Co", "Co", "Hf", "Co", "Co", "Co", "Co", "Co", "Co", "Co"], "cell": [[4.280244, 4.716176, 0.0], [-4.280244, 4.716176, 0.0], [0.0, 0.786029, 21.322806]], "positions": [[0.745167, 2.392968, 16.609467], [1.415822, 4.754951, 16.610553], [-1.410731, 6.442372, 17.684295], [-0.702416, 8.802746, 17.684989], [-3.552399, 5.807592, 18.716133], [1.440651, 3.443319, 18.709423], [2.863445, 5.152566, 19.764011], [-0.695434, 7.504506, 19.759882], [0.726499, 4.508729, 20.801194], [-2.834921, 6.866486, 20.80042], [2.869652, 3.075618, 0.529514], [-0.694851, 5.428446, 0.524679], [0.733893, 2.42694, 1.56803], [-2.836712, 4.771938, 1.557398], [-1.404497, 6.489684, 2.623226], [3.585713, 4.122297, 2.618339], [0.743116, 1.131837, 3.645432], [1.439891, 3.488119, 3.64993], [-1.368601, 5.205271, 4.720109], [-0.720514, 7.556152, 4.716324], [3.523526, 5.352075, 15.600362], [-1.362863, 7.709493, 15.616385], [0.748118, 3.869919, 14.4886], [-2.855642, 6.201773, 14.488356], [-1.399036, 8.313198, 13.378528], [-0.721459, 5.963281, 13.33842], [0.7475, 2.848813, 12.343997], [1.406972, 5.223461, 12.263121], [-1.405488, 6.966186, 11.255721], [-0.712931, 9.248287, 11.317688], [0.812855, 1.585664, 10.229678], [1.353322, 3.88404, 10.237711], [-1.403126, 5.604801, 9.13169], [-0.781716, 7.843511, 9.076212], [0.684638, 5.034411, 8.034122], [1.293667, 2.736498, 8.058764], [2.969416, 4.028006, 6.829261], [-0.834698, 6.402289, 6.894957], [1.401726, 2.09601, 5.742186], [-3.493479, 4.44316, 5.709193], [0.74813, 7.109325, 16.607314], [-2.863331, 4.751824, 16.611934], [2.869838, 6.443392, 17.683427], [-0.703146, 4.086175, 17.681561], [0.727313, 5.80777, 18.715504], [1.441328, 8.15835, 18.708978], [-1.41594, 5.152619, 19.765332], [-0.694785, 2.788495, 19.758162], [0.726889, 9.22433, 20.799497], [1.446771, 6.863895, 20.799099], [-1.410308, 3.072455, 0.527179], [-0.691694, 0.708082, 0.522463], [0.72828, 7.138745, 1.559915], [1.445787, 4.773247, 1.558215], [-1.408356, 1.768337, 2.607949], [-0.695843, 4.132556, 2.604561], [0.744649, 5.839862, 3.649051], [-2.838144, 3.474542, 3.637938], [2.902282, 5.207933, 4.706216], [-0.726761, 2.8535, 4.6687], [-0.759417, 5.354571, 15.596269], [-1.356612, 2.99432, 15.605516], [0.740454, 8.57512, 14.483808], [1.419242, 6.214081, 14.479487], [-1.391771, 3.616712, 13.367614], [3.546147, 5.963317, 13.353409], [0.770163, 7.55623, 12.320155], [-2.883355, 5.217428, 12.291977], [2.881894, 6.990639, 11.274907], [-0.760316, 4.582837, 11.23886], [0.676693, 6.281932, 10.227997], [-2.937275, 3.908538, 10.155256], [2.935061, 5.595669, 9.047284], [-0.778657, 3.356837, 9.081266], [-3.305964, 5.085672, 7.920109], [1.249618, 7.466134, 7.97187], [-1.340373, 4.02243, 6.856183], [-0.705431, 1.741822, 6.751863], [1.374755, 6.780407, 5.763373], [0.801174, 4.444758, 5.77653]]}}, {"cell": "clean (10-13) twin boundary", "dft_version": "0.2.0", "k_mesh": [5, 4, 2], "energy_eV": -492624.10364061885, "stress_GPa": [[1.2645, -0.041, 0.0491], [-0.041, -0.2056, 0.6245], [0.0491, 0.6245, -1.3736]], "total_site_moment_bohr_magnetons": 182.85, "start_made_by": "relaxation in the learned potential PET-OMat", "start_angstrom": {"symbols": ["Co", "Co", "Co", "Co", "Co", "Co", "Co", "Co", "Co", "Co", "Co", "Co", "Co", "Co", "Co", "Co", "Co", "Co", "Co", "Co", "Co", "Co", "Co", "Co", "Co", "Co", "Co", "Co", "Co", "Co", "Co", "Co", "Co", "Co", "Co", "Co", "Co", "Co", "Co", "Co", "Co", "Co", "Co", "Co", "Co", "Co", "Co", "Co", "Co", "Co", "Co", "Co", "Co", "Co", "Co", "Co", "Co", "Co", "Co", "Co", "Co", "Co", "Co", "Co", "Co", "Co", "Co", "Co", "Co", "Co", "Co", "Co", "Co", "Co", "Co", "Co", "Co", "Co", "Co", "Co", "Co", "Co", "Co", "Co", "Co", "Co", "Co", "Co", "Co", "Co", "Co", "Co", "Co", "Co", "Co", "Co"], "cell": [[7.4136, -0.0, -0.0], [-1.2356, 7.573413, -0.0], [-1.215007, 3.408036, 18.323157]], "positions": [[-0.071308, 6.622977, 14.481164], [2.400143, 10.134631, 14.23582], [1.165683, 8.470798, 15.61734], [-0.070311, 4.372035, 15.399248], [2.402095, 10.296046, 16.721732], [1.16606, 6.199172, 16.549107], [-0.068477, 4.54036, 17.865821], [-0.068237, 8.03134, 17.679883], [2.383431, 2.960263, 0.669732], [2.383671, 6.451243, 0.483794], [1.149134, 4.792431, 1.800508], [-0.086902, 0.695556, 1.627882], [2.385504, 6.619567, 2.950367], [1.149511, 2.520805, 2.732275], [-0.084949, 0.856972, 4.113794], [2.386501, 4.368625, 3.86845], [3.635179, 8.303129, 13.210129], [1.162331, 4.779273, 13.293184], [-0.075213, 2.949952, 12.064503], [-0.074289, 6.498415, 12.054003], [1.15883, 4.775444, 10.830948], [1.159183, 8.288173, 10.879035], [2.392717, 6.615387, 9.615849], [1.15929, 2.550564, 9.904503], [1.155904, 8.441039, 8.445111], [-0.077523, 4.376215, 8.733765], [1.156011, 2.70343, 7.470579], [1.156364, 6.216159, 7.518666], [2.389483, 4.493188, 6.295611], [2.390407, 8.041651, 6.285111], [1.152863, 6.21233, 5.05643], [1.151215, 2.688474, 5.139485], [2.399892, 6.622977, 14.481164], [4.871343, 10.134631, 14.23582], [3.636883, 8.470798, 15.61734], [2.400889, 4.372035, 15.399248], [4.873295, 10.296046, 16.721732], [3.63726, 6.199172, 16.549107], [2.402723, 4.54036, 17.865821], [2.402963, 8.03134, 17.679883], [4.854631, 2.960263, 0.669732], [4.854871, 6.451243, 0.483794], [3.620334, 4.792431, 1.800508], [2.384298, 0.695556, 1.627882], [4.856704, 6.619567, 2.950367], [3.620711, 2.520805, 2.732275], [2.386251, 0.856972, 4.113794], [4.857701, 4.368625, 3.86845], [-1.307221, 8.303129, 13.210129], [3.633531, 4.779273, 13.293184], [2.395987, 2.949952, 12.064503], [2.396911, 6.498415, 12.054003], [3.63003, 4.775444, 10.830948], [3.630383, 8.288173, 10.879035], [4.863917, 6.615387, 9.615849], [3.63049, 2.550564, 9.904503], [3.627104, 8.441039, 8.445111], [2.393677, 4.376215, 8.733765], [3.627211, 2.70343, 7.470579], [3.627564, 6.216159, 7.518666], [4.860683, 4.493188, 6.295611], [4.861607, 8.041651, 6.285111], [3.624063, 6.21233, 5.05643], [3.622415, 2.688474, 5.139485], [4.871092, 6.622977, 14.481164], [-0.071057, 10.134631, 14.23582], [-1.305517, 8.470798, 15.61734], [4.872089, 4.372035, 15.399248], [-0.069105, 10.296046, 16.721732], [-1.30514, 6.199172, 16.549107], [4.873923, 4.54036, 17.865821], [4.874163, 8.03134, 17.679883], [-0.087769, 2.960263, 0.669732], [-0.087529, 6.451243, 0.483794], [6.091534, 4.792431, 1.800508], [4.855498, 0.695556, 1.627882], [-0.085696, 6.619567, 2.950367], [6.091911, 2.520805, 2.732275], [4.857451, 0.856972, 4.113794], [-0.084699, 4.368625, 3.86845], [1.163979, 8.303129, 13.210129], [6.104731, 4.779273, 13.293184], [4.867187, 2.949952, 12.064503], [4.868111, 6.498415, 12.054003], [6.10123, 4.775444, 10.830948], [-1.312017, 8.288173, 10.879035], [-0.078483, 6.615387, 9.615849], [6.10169, 2.550564, 9.904503], [-1.315296, 8.441039, 8.445111], [4.864877, 4.376215, 8.733765], [6.098411, 2.70343, 7.470579], [6.098764, 6.216159, 7.518666], [-0.081717, 4.493188, 6.295611], [-0.080793, 8.041651, 6.285111], [6.095263, 6.21233, 5.05643], [6.093615, 2.688474, 5.139485]]}, "relaxed_by_dft_angstrom": {"symbols": ["Co", "Co", "Co", "Co", "Co", "Co", "Co", "Co", "Co", "Co", "Co", "Co", "Co", "Co", "Co", "Co", "Co", "Co", "Co", "Co", "Co", "Co", "Co", "Co", "Co", "Co", "Co", "Co", "Co", "Co", "Co", "Co", "Co", "Co", "Co", "Co", "Co", "Co", "Co", "Co", "Co", "Co", "Co", "Co", "Co", "Co", "Co", "Co", "Co", "Co", "Co", "Co", "Co", "Co", "Co", "Co", "Co", "Co", "Co", "Co", "Co", "Co", "Co", "Co", "Co", "Co", "Co", "Co", "Co", "Co", "Co", "Co", "Co", "Co", "Co", "Co", "Co", "Co", "Co", "Co", "Co", "Co", "Co", "Co", "Co", "Co", "Co", "Co", "Co", "Co", "Co", "Co", "Co", "Co", "Co", "Co"], "cell": [[7.4136, 0.0, 0.0], [-1.2356, 7.573413, 0.0], [-1.215007, 3.408036, 18.323157]], "positions": [[-0.06932, 6.64885, 14.47396], [2.400984, 10.188951, 14.239893], [1.166637, 8.493924, 15.610114], [-0.069882, 4.396785, 15.414468], [2.402877, 10.306472, 16.720107], [1.166482, 6.215333, 16.553379], [-0.067511, 4.54457, 17.866509], [-0.068581, 8.035026, 17.674411], [2.383775, 2.956576, 0.675203], [2.382705, 6.447033, 0.483105], [1.148712, 4.776269, 1.796236], [-0.087683, 0.68513, 1.629508], [2.385076, 6.594818, 2.935146], [1.148557, 2.497679, 2.739501], [-0.08579, 0.802652, 4.109722], [2.384514, 4.342753, 3.875654], [3.637808, 8.35349, 13.205769], [1.164238, 4.825351, 13.292336], [-0.073833, 2.960245, 12.063854], [-0.073758, 6.544958, 12.053278], [1.159217, 4.806254, 10.841246], [1.15712, 8.32475, 10.874947], [2.392562, 6.612077, 9.636264], [1.158405, 2.586865, 9.895426], [1.156789, 8.404738, 8.454189], [-0.077368, 4.379525, 8.713351], [1.158074, 2.666853, 7.474667], [1.155977, 6.185349, 7.508368], [2.388952, 4.446644, 6.296336], [2.389027, 8.031358, 6.285761], [1.150956, 6.166251, 5.057279], [1.148586, 2.638112, 5.143846], [2.40188, 6.64885, 14.47396], [4.872184, 10.188951, 14.239893], [3.637837, 8.493924, 15.610114], [2.401318, 4.396785, 15.414468], [4.874077, 10.306472, 16.720107], [3.637682, 6.215333, 16.553379], [2.403689, 4.54457, 17.866509], [2.402619, 8.035026, 17.674411], [4.854975, 2.956576, 0.675203], [4.853905, 6.447033, 0.483105], [3.619912, 4.776269, 1.796236], [2.383517, 0.68513, 1.629508], [4.856276, 6.594818, 2.935146], [3.619757, 2.497679, 2.739501], [2.38541, 0.802652, 4.109722], [4.855714, 4.342753, 3.875654], [-1.304592, 8.35349, 13.205769], [3.635438, 4.825351, 13.292336], [2.397367, 2.960245, 12.063854], [2.397442, 6.544958, 12.053278], [3.630417, 4.806254, 10.841246], [3.62832, 8.32475, 10.874947], [4.863762, 6.612077, 9.636264], [3.629605, 2.586865, 9.895426], [3.627989, 8.404738, 8.454189], [2.393832, 4.379525, 8.713351], [3.629274, 2.666853, 7.474667], [3.627177, 6.185349, 7.508368], [4.860152, 4.446644, 6.296336], [4.860227, 8.031358, 6.285761], [3.622156, 6.166251, 5.057279], [3.619786, 2.638112, 5.143846], [4.87308, 6.64885, 14.47396], [-0.070216, 10.188951, 14.239893], [-1.304563, 8.493924, 15.610114], [4.872518, 4.396785, 15.414468], [-0.068323, 10.306472, 16.720107], [-1.304718, 6.215333, 16.553379], [4.874889, 4.54457, 17.866509], [4.873819, 8.035026, 17.674411], [-0.087425, 2.956576, 0.675203], [-0.088495, 6.447033, 0.483105], [6.091112, 4.776269, 1.796236], [4.854717, 0.68513, 1.629508], [-0.086124, 6.594818, 2.935146], [6.090957, 2.497679, 2.739501], [4.85661, 0.802652, 4.109722], [-0.086686, 4.342753, 3.875654], [1.166608, 8.35349, 13.205769], [6.106638, 4.825351, 13.292336], [4.868567, 2.960245, 12.063854], [4.868642, 6.544958, 12.053278], [6.101617, 4.806254, 10.841246], [-1.31408, 8.32475, 10.874947], [-0.078638, 6.612077, 9.636264], [6.100805, 2.586865, 9.895426], [-1.314411, 8.404738, 8.454189], [4.865032, 4.379525, 8.713351], [6.100474, 2.666853, 7.474667], [6.098377, 6.185349, 7.508368], [-0.082248, 4.446644, 6.296336], [-0.082173, 8.031358, 6.285761], [6.093356, 6.166251, 5.057279], [6.090986, 2.638112, 5.143846]]}}, {"cell": "(10-13) twin boundary with one Hf", "site": "in place of one Co, 0.1 Å from site 4, with like sites only 2.47 Å apart, 12 neighbours at 2.55–2.70 Å and the next at 3.37, -0.3 µB", "energy_from_the_grain_eV": -0.64, "dft_version": "0.2.0", "k_mesh": [5, 4, 2], "energy_eV": -503225.82360009657, "stress_GPa": [[-0.8706, -0.0269, 0.0274], [-0.0269, -1.6706, 0.7114], [0.0274, 0.7114, -3.5187]], "total_site_moment_bohr_magnetons": 178.61, "start_made_by": "relaxation in the learned potential PET-OMat", "start_angstrom": {"symbols": ["Co", "Co", "Co", "Co", "Co", "Co", "Co", "Co", "Co", "Co", "Co", "Co", "Co", "Co", "Co", "Co", "Co", "Co", "Co", "Co", "Co", "Co", "Co", "Co", "Co", "Co", "Co", "Co", "Co", "Hf", "Co", "Co", "Co", "Co", "Co", "Co", "Co", "Co", "Co", "Co", "Co", "Co", "Co", "Co", "Co", "Co", "Co", "Co", "Co", "Co", "Co", "Co", "Co", "Co", "Co", "Co", "Co", "Co", "Co", "Co", "Co", "Co", "Co", "Co", "Co", "Co", "Co", "Co", "Co", "Co", "Co", "Co", "Co", "Co", "Co", "Co", "Co", "Co", "Co", "Co", "Co", "Co", "Co", "Co", "Co", "Co", "Co", "Co", "Co", "Co", "Co", "Co", "Co", "Co", "Co", "Co"], "cell": [[7.4136, 0.0, 0.0], [-1.2356, 7.573413, 0.0], [-1.215007, 3.408036, 18.323157]], "positions": [[-0.066175, 6.656689, 14.484617], [2.404088, 10.196401, 14.25243], [1.169388, 8.500835, 15.620833], [-0.066868, 4.403013, 15.420086], [2.404276, 10.313014, 16.722703], [1.168586, 6.221381, 16.553981], [-0.067823, 4.55058, 17.857879], [-0.067598, 8.040138, 17.670336], [2.382577, 2.96305, 0.665311], [2.383302, 6.449657, 0.477299], [1.145645, 4.784188, 1.781785], [-0.083855, 0.689872, 1.619741], [2.38523, 6.605013, 2.938265], [1.140905, 2.511008, 2.723605], [-0.083191, 0.787692, 4.102751], [2.360782, 4.360434, 3.844343], [3.642183, 8.357931, 13.235844], [1.166207, 4.832289, 13.307684], [-0.072152, 2.965962, 12.08521], [-0.073825, 6.550231, 12.074907], [1.156879, 4.816262, 10.864003], [1.150627, 8.331203, 10.921304], [2.391903, 6.629377, 9.64486], [1.150047, 2.599691, 9.920795], [1.123364, 8.434133, 8.566498], [-0.080654, 4.355128, 8.721042], [1.184593, 2.640166, 7.472243], [1.119583, 6.1452, 7.557093], [2.381205, 4.484119, 6.301615], [2.390473, 8.151858, 6.291935], [1.114301, 6.12421, 5.018639], [1.175248, 2.606632, 5.15454], [2.405521, 6.653092, 14.485847], [4.875249, 10.195042, 14.250323], [3.639233, 8.500633, 15.621215], [2.40359, 4.402034, 15.419073], [4.876318, 10.312118, 16.717941], [3.641114, 6.220624, 16.554056], [2.404779, 4.552878, 17.855569], [2.404437, 8.038703, 17.673052], [4.857798, 2.963797, 0.664245], [4.857932, 6.449194, 0.471747], [3.61904, 4.786099, 1.784], [2.384241, 0.685795, 1.597364], [4.862261, 6.597309, 2.908985], [3.621055, 2.501076, 2.71559], [2.3533, 0.824557, 4.006847], [4.881756, 4.355339, 3.842357], [-1.299786, 8.361178, 13.213312], [3.637847, 4.832349, 13.306981], [2.396608, 2.969969, 12.083974], [2.397911, 6.548314, 12.069808], [3.629617, 4.81894, 10.862533], [3.625137, 8.333628, 10.926328], [4.866705, 6.617981, 9.669059], [3.628633, 2.591401, 9.924152], [3.660001, 8.435426, 8.567547], [2.370488, 4.399086, 8.75461], [3.624039, 2.79583, 7.552479], [3.657801, 6.141153, 7.559498], [4.873082, 4.435007, 6.300237], [4.935209, 7.975209, 6.289864], [3.653125, 6.11988, 5.015948], [3.613576, 2.773979, 5.071182], [4.877988, 6.656138, 14.485248], [-0.067195, 10.195023, 14.250612], [-1.301855, 8.501321, 15.612517], [4.874689, 4.402917, 15.420096], [-0.066247, 10.312378, 16.72088], [-1.301498, 6.222076, 16.552277], [4.880128, 4.549998, 17.858725], [4.877275, 8.038774, 17.667908], [-0.085425, 2.959911, 0.662171], [-0.089025, 6.451775, 0.470886], [6.096204, 4.776118, 1.776742], [4.85477, 0.686934, 1.593967], [-0.091371, 6.583442, 2.914222], [6.100386, 2.503526, 2.719978], [4.887637, 0.823911, 4.005611], [-0.090196, 4.317253, 3.875866], [1.174094, 8.359083, 13.23337], [6.109397, 4.832065, 13.30992], [4.870109, 2.970183, 12.084849], [4.871738, 6.549118, 12.074187], [6.105348, 4.808388, 10.869033], [-1.312899, 8.328949, 10.887159], [-0.083943, 6.600997, 9.665105], [6.108058, 2.59172, 9.924145], [-1.311404, 8.389589, 8.464313], [4.891272, 4.392351, 8.754561], [6.078011, 2.630395, 7.473999], [6.102188, 6.156067, 7.532384], [-0.086004, 4.415965, 6.298771], [-0.155959, 7.98501, 6.28802], [6.097049, 6.138059, 5.041555], [6.064543, 2.596575, 5.151291]]}, "relaxed_by_dft_angstrom": {"symbols": ["Co", "Co", "Co", "Co", "Co", "Co", "Co", "Co", "Co", "Co", "Co", "Co", "Co", "Co", "Co", "Co", "Co", "Co", "Co", "Co", "Co", "Co", "Co", "Co", "Co", "Co", "Co", "Co", "Co", "Hf", "Co", "Co", "Co", "Co", "Co", "Co", "Co", "Co", "Co", "Co", "Co", "Co", "Co", "Co", "Co", "Co", "Co", "Co", "Co", "Co", "Co", "Co", "Co", "Co", "Co", "Co", "Co", "Co", "Co", "Co", "Co", "Co", "Co", "Co", "Co", "Co", "Co", "Co", "Co", "Co", "Co", "Co", "Co", "Co", "Co", "Co", "Co", "Co", "Co", "Co", "Co", "Co", "Co", "Co", "Co", "Co", "Co", "Co", "Co", "Co", "Co", "Co", "Co", "Co", "Co", "Co"], "cell": [[7.4136, 0.0, 0.0], [-1.2356, 7.573413, 0.0], [-1.215007, 3.408036, 18.323157]], "positions": [[-0.0659, 6.650892, 14.485614], [2.404358, 10.191445, 14.254053], [1.169934, 8.498255, 15.621971], [-0.066575, 4.400303, 15.418966], [2.4044, 10.312161, 16.723754], [1.16772, 6.217949, 16.556215], [-0.068865, 4.550818, 17.854229], [-0.068333, 8.039655, 17.670404], [2.381911, 2.964189, 0.664534], [2.383427, 6.446902, 0.480428], [1.146425, 4.788887, 1.77552], [-0.083731, 0.691344, 1.625358], [2.388328, 6.619393, 2.940279], [1.139671, 2.513988, 2.721484], [-0.082668, 0.794616, 4.105136], [2.359341, 4.363571, 3.835227], [3.641203, 8.347783, 13.249058], [1.166456, 4.822004, 13.302648], [-0.07191, 2.956378, 12.08721], [-0.07564, 6.54377, 12.079605], [1.157822, 4.808966, 10.867796], [1.147864, 8.328362, 10.933081], [2.394657, 6.638902, 9.638329], [1.147851, 2.596893, 9.922804], [1.127787, 8.454857, 8.583518], [-0.08147, 4.35311, 8.723581], [1.190992, 2.642182, 7.47129], [1.108273, 6.149927, 7.553738], [2.371505, 4.518655, 6.302026], [2.392841, 8.136109, 6.290766], [1.10532, 6.130559, 5.021568], [1.186113, 2.608507, 5.154345], [2.405416, 6.644415, 14.485264], [4.876936, 10.188986, 14.250142], [3.638267, 8.497296, 15.622933], [2.403242, 4.398323, 15.41943], [4.87694, 10.312522, 16.711464], [3.640908, 6.216354, 16.556922], [2.404803, 4.557431, 17.84792], [2.404082, 8.036626, 17.675074], [4.858333, 2.964963, 0.662365], [4.859488, 6.44849, 0.471866], [3.618606, 4.791889, 1.785254], [2.3825, 0.684977, 1.592053], [4.862271, 6.601624, 2.905746], [3.621778, 2.496399, 2.718852], [2.354468, 0.842549, 3.99657], [4.886157, 4.357077, 3.839037], [-1.298247, 8.353611, 13.212448], [3.638743, 4.821354, 13.302602], [2.398742, 2.963022, 12.082448], [2.397963, 6.537106, 12.068083], [3.628016, 4.81403, 10.862321], [3.624068, 8.333807, 10.940295], [4.861478, 6.619248, 9.670454], [3.626432, 2.582827, 9.920224], [3.654081, 8.46081, 8.585252], [2.36809, 4.401165, 8.762466], [3.617979, 2.819926, 7.552438], [3.66412, 6.141603, 7.560572], [4.886604, 4.44978, 6.299734], [4.940606, 7.962855, 6.289186], [3.658745, 6.119076, 5.016172], [3.609347, 2.806279, 5.064705], [4.877959, 6.648344, 14.484768], [-0.068239, 10.188855, 14.252216], [-1.30206, 8.497454, 15.608675], [4.873998, 4.399493, 15.421499], [-0.06608, 10.312017, 16.718855], [-1.301814, 6.219879, 16.552505], [4.88108, 4.549677, 17.856419], [4.878093, 8.037542, 17.668078], [-0.084955, 2.960606, 0.655198], [-0.090115, 6.455971, 0.465247], [6.09731, 4.780332, 1.772649], [4.855875, 0.686989, 1.589333], [-0.092148, 6.580546, 2.914211], [6.102587, 2.504884, 2.7198], [4.886529, 0.844385, 3.997303], [-0.089408, 4.318544, 3.873369], [1.176833, 8.350027, 13.243965], [6.110292, 4.821473, 13.306036], [4.868822, 2.965196, 12.085171], [4.873159, 6.539292, 12.07704], [6.103781, 4.802378, 10.871708], [-1.314087, 8.32003, 10.880811], [-0.082807, 6.595948, 9.662658], [6.106929, 2.588766, 9.925644], [-1.311754, 8.393963, 8.458091], [4.892003, 4.391853, 8.757392], [6.076276, 2.631698, 7.475773], [6.104403, 6.154981, 7.533713], [-0.086937, 4.407746, 6.295644], [-0.162207, 7.97503, 6.288993], [6.099194, 6.141503, 5.041669], [6.062147, 2.597832, 5.151005]]}}, {"cell": "(10-13) twin boundary with one Hf", "site": "in place of one Co, 0.1 Å from site 7, with like sites only 2.45 Å apart, 12 neighbours at 2.53–2.66 Å and the next at 3.36, -0.3 µB", "energy_from_the_grain_eV": -0.267, "dft_version": "0.2.0", "k_mesh": [5, 4, 2], "energy_eV": -503225.43684333324, "stress_GPa": [[-0.8457, -0.0217, 0.0025], [-0.0217, -2.2382, 0.7419], [0.0025, 0.7419, -3.8121]], "total_site_moment_bohr_magnetons": 178.77, "start_made_by": "relaxation in the learned potential PET-OMat", "start_angstrom": {"symbols": ["Co", "Co", "Co", "Co", "Co", "Co", "Co", "Co", "Co", "Co", "Co", "Co", "Co", "Co", "Co", "Co", "Co", "Hf", "Co", "Co", "Co", "Co", "Co", "Co", "Co", "Co", "Co", "Co", "Co", "Co", "Co", "Co", "Co", "Co", "Co", "Co", "Co", "Co", "Co", "Co", "Co", "Co", "Co", "Co", "Co", "Co", "Co", "Co", "Co", "Co", "Co", "Co", "Co", "Co", "Co", "Co", "Co", "Co", "Co", "Co", "Co", "Co", "Co", "Co", "Co", "Co", "Co", "Co", "Co", "Co", "Co", "Co", "Co", "Co", "Co", "Co", "Co", "Co", "Co", "Co", "Co", "Co", "Co", "Co", "Co", "Co", "Co", "Co", "Co", "Co", "Co", "Co", "Co", "Co", "Co", "Co"], "cell": [[7.4136, 0.0, 0.0], [-1.2356, 7.573413, 0.0], [-1.215007, 3.408036, 18.323157]], "positions": [[-0.102232, 6.706295, 14.526783], [2.379306, 10.220816, 14.238067], [1.187909, 8.487669, 15.65106], [-0.102228, 4.386841, 15.519008], [2.412497, 10.298121, 16.752621], [1.171037, 6.207662, 16.551828], [-0.063555, 4.550668, 17.910793], [-0.065074, 8.032174, 17.694426], [2.38565, 2.961245, 0.686932], [2.385763, 6.446517, 0.504412], [1.149349, 4.778325, 1.80799], [-0.088653, 0.686149, 1.647932], [2.385965, 6.595094, 2.944534], [1.150482, 2.498782, 2.744665], [-0.086169, 0.803865, 4.113935], [2.383796, 4.343578, 3.876976], [3.649225, 8.395492, 13.213116], [1.1703, 4.778285, 13.270905], [-0.119112, 2.860124, 11.99376], [-0.118976, 6.631936, 12.00361], [1.158641, 4.826008, 10.714612], [1.151563, 8.309799, 10.838447], [2.399666, 6.622325, 9.607809], [1.158485, 2.593166, 9.86756], [1.157492, 8.409582, 8.435256], [-0.091816, 4.379385, 8.681661], [1.158593, 2.669975, 7.457442], [1.156381, 6.186098, 7.494235], [2.388467, 4.449778, 6.284277], [2.388919, 8.031646, 6.280195], [1.150726, 6.168206, 5.054276], [1.145676, 2.638853, 5.138381], [2.449097, 6.706075, 14.5202], [4.897628, 10.23637, 14.241238], [3.646309, 8.527328, 15.620945], [2.443186, 4.387256, 15.519374], [4.869873, 10.305666, 16.757202], [3.647907, 6.230603, 16.585156], [2.406651, 4.551079, 17.908691], [2.408326, 8.032091, 17.697377], [4.858171, 2.959456, 0.697345], [4.854497, 6.449221, 0.50823], [3.620816, 4.777194, 1.809802], [2.385689, 0.683935, 1.650004], [4.856242, 6.594562, 2.946418], [3.619852, 2.498842, 2.746883], [2.38514, 0.804321, 4.114265], [4.854554, 4.34308, 3.882814], [-1.313305, 8.360017, 13.21083], [3.71058, 4.859321, 13.315963], [2.439962, 2.830081, 12.002197], [2.452474, 6.634216, 12.002664], [3.605908, 4.806321, 10.868274], [3.632154, 8.360959, 10.860749], [4.856144, 6.609234, 9.633451], [3.634636, 2.59918, 9.865421], [3.630847, 8.40734, 8.441863], [2.408561, 4.381257, 8.682588], [3.635317, 2.668824, 7.462099], [3.629374, 6.189929, 7.496786], [4.858995, 4.449267, 6.297459], [4.858702, 8.033503, 6.278257], [3.622161, 6.166871, 5.056356], [3.6164, 2.638934, 5.141728], [4.873785, 6.670537, 14.496963], [-0.062774, 10.067953, 14.340673], [-1.326141, 8.494083, 15.651039], [4.874652, 4.403479, 15.45215], [-0.066091, 10.310352, 16.753608], [-1.308017, 6.219518, 16.588308], [4.875015, 4.547129, 17.891515], [4.872194, 8.041082, 17.704163], [-0.088437, 2.961983, 0.695989], [-0.0872, 6.446409, 0.505909], [6.09069, 4.778686, 1.812968], [4.857795, 0.685572, 1.648954], [-0.086295, 6.59573, 2.944655], [6.091826, 2.498894, 2.750144], [4.855644, 0.803998, 4.114276], [-0.086702, 4.343694, 3.877392], [1.1765, 8.307639, 13.223235], [6.041414, 4.869078, 13.314466], [4.869777, 2.988443, 12.064283], [4.864999, 6.584993, 12.047229], [6.120865, 4.815207, 10.86403], [-1.317703, 8.323318, 10.836929], [-0.083247, 6.616441, 9.600587], [6.093052, 2.608256, 9.863418], [-1.318704, 8.411216, 8.436794], [4.863789, 4.39201, 8.718859], [6.095502, 2.669516, 7.461511], [6.093635, 6.190282, 7.497688], [-0.083622, 4.450644, 6.284472], [-0.083258, 8.031336, 6.27943], [6.092059, 6.167072, 5.05658], [6.088827, 2.639635, 5.14193]]}, "relaxed_by_dft_angstrom": {"symbols": ["Co", "Co", "Co", "Co", "Co", "Co", "Co", "Co", "Co", "Co", "Co", "Co", "Co", "Co", "Co", "Co", "Co", "Hf", "Co", "Co", "Co", "Co", "Co", "Co", "Co", "Co", "Co", "Co", "Co", "Co", "Co", "Co", "Co", "Co", "Co", "Co", "Co", "Co", "Co", "Co", "Co", "Co", "Co", "Co", "Co", "Co", "Co", "Co", "Co", "Co", "Co", "Co", "Co", "Co", "Co", "Co", "Co", "Co", "Co", "Co", "Co", "Co", "Co", "Co", "Co", "Co", "Co", "Co", "Co", "Co", "Co", "Co", "Co", "Co", "Co", "Co", "Co", "Co", "Co", "Co", "Co", "Co", "Co", "Co", "Co", "Co", "Co", "Co", "Co", "Co", "Co", "Co", "Co", "Co", "Co", "Co"], "cell": [[7.4136, 0.0, 0.0], [-1.2356, 7.573413, 0.0], [-1.215007, 3.408036, 18.323157]], "positions": [[-0.113807, 6.72495, 14.531542], [2.368742, 10.226246, 14.238353], [1.189728, 8.490164, 15.661903], [-0.101141, 4.377436, 15.534737], [2.414984, 10.301304, 16.753748], [1.170047, 6.202253, 16.542928], [-0.064314, 4.552407, 17.918988], [-0.064187, 8.026257, 17.697676], [2.385464, 2.967339, 0.683519], [2.38712, 6.446326, 0.507506], [1.150268, 4.780048, 1.809354], [-0.089588, 0.685935, 1.653644], [2.386251, 6.598389, 2.943578], [1.151251, 2.50026, 2.746669], [-0.085395, 0.807271, 4.113668], [2.382532, 4.347718, 3.876537], [3.648861, 8.407945, 13.213748], [1.171037, 4.764149, 13.277569], [-0.102712, 2.847758, 11.981697], [-0.119534, 6.629079, 11.999102], [1.157379, 4.832601, 10.693085], [1.155791, 8.287103, 10.820556], [2.401106, 6.619678, 9.594921], [1.160299, 2.594025, 9.872531], [1.158211, 8.415479, 8.426975], [-0.095944, 4.377205, 8.676192], [1.158715, 2.677869, 7.459528], [1.156615, 6.192008, 7.495643], [2.389389, 4.454951, 6.27951], [2.388081, 8.036342, 6.279603], [1.15042, 6.176457, 5.055969], [1.145491, 2.646305, 5.135794], [2.46006, 6.715555, 14.528319], [4.90617, 10.245564, 14.242649], [3.647018, 8.532181, 15.617001], [2.443727, 4.377215, 15.535603], [4.868679, 10.311265, 16.75725], [3.648195, 6.235927, 16.58865], [2.407383, 4.552981, 17.917205], [2.408209, 8.025908, 17.708738], [4.859137, 2.955201, 0.707357], [4.854684, 6.452066, 0.51375], [3.621327, 4.779586, 1.809753], [2.385769, 0.6804, 1.65929], [4.856509, 6.596757, 2.946172], [3.618688, 2.501501, 2.748401], [2.385004, 0.807039, 4.117488], [4.854428, 4.346968, 3.883695], [-1.321108, 8.351334, 13.207549], [3.717835, 4.851139, 13.312159], [2.4227, 2.80477, 11.998926], [2.458324, 6.634135, 12.001153], [3.593831, 4.785455, 10.885655], [3.636505, 8.367246, 10.861711], [4.852974, 6.59112, 9.634718], [3.632937, 2.588117, 9.851184], [3.633182, 8.405546, 8.441078], [2.411951, 4.38172, 8.676814], [3.638686, 2.67136, 7.458318], [3.629783, 6.198014, 7.486895], [4.858771, 4.454923, 6.297103], [4.859185, 8.041089, 6.273978], [3.621557, 6.174387, 5.055857], [3.616676, 2.647363, 5.135792], [4.871977, 6.685729, 14.510989], [-0.058371, 10.043803, 14.346785], [-1.329607, 8.494761, 15.65653], [4.873512, 4.410644, 15.454841], [-0.065938, 10.314074, 16.757003], [-1.308344, 6.216306, 16.595324], [4.874516, 4.548078, 17.892767], [4.871766, 8.037165, 17.713976], [-0.089362, 2.963915, 0.698498], [-0.088055, 6.447144, 0.510852], [6.090667, 4.781936, 1.812982], [4.857815, 0.684115, 1.656398], [-0.086134, 6.599658, 2.943237], [6.092194, 2.500457, 2.756964], [4.855252, 0.808998, 4.113445], [-0.084932, 4.348628, 3.876825], [1.178672, 8.280074, 13.226761], [6.036504, 4.86784, 13.311111], [4.87045, 2.988257, 12.052586], [4.861442, 6.58271, 12.047228], [6.129269, 4.800145, 10.880691], [-1.323975, 8.304632, 10.818318], [-0.084987, 6.612525, 9.582759], [6.09097, 2.596428, 9.849626], [-1.319271, 8.413294, 8.432891], [4.86538, 4.397497, 8.716293], [6.096263, 2.671327, 7.456706], [6.093702, 6.197847, 7.488948], [-0.084098, 4.456874, 6.27988], [-0.082891, 8.036237, 6.277037], [6.091488, 6.174416, 5.056861], [6.088943, 2.648368, 5.138184]]}}, {"cell": "(10-13) twin boundary with one Hf", "site": "in place of one Co, 0.1 Å from site 1, with like sites only 2.33 Å apart, 11 neighbours at 2.47–2.65 Å and the next at 3.28, -0.3 µB", "energy_from_the_grain_eV": -0.146, "dft_version": "0.2.0", "k_mesh": [5, 4, 2], "energy_eV": -503225.33914329734, "stress_GPa": [[-0.605, -0.0417, 0.0315], [-0.0417, -2.5917, 0.2686], [0.0315, 0.2686, -3.2937]], "total_site_moment_bohr_magnetons": 178.7, "start_made_by": "relaxation in the learned potential PET-OMat", "start_angstrom": {"symbols": ["Co", "Co", "Co", "Co", "Co", "Co", "Co", "Co", "Co", "Co", "Co", "Co", "Co", "Co", "Co", "Co", "Co", "Co", "Co", "Co", "Co", "Co", "Co", "Co", "Co", "Co", "Co", "Co", "Co", "Co", "Co", "Co", "Co", "Co", "Co", "Co", "Co", "Co", "Co", "Co", "Co", "Co", "Co", "Co", "Co", "Co", "Co", "Co", "Co", "Co", "Co", "Co", "Co", "Co", "Co", "Co", "Co", "Co", "Co", "Co", "Co", "Co", "Co", "Hf", "Co", "Co", "Co", "Co", "Co", "Co", "Co", "Co", "Co", "Co", "Co", "Co", "Co", "Co", "Co", "Co", "Co", "Co", "Co", "Co", "Co", "Co", "Co", "Co", "Co", "Co", "Co", "Co", "Co", "Co", "Co", "Co"], "cell": [[7.4136, 0.0, 0.0], [-1.2356, 7.573413, 0.0], [-1.215007, 3.408036, 18.323157]], "positions": [[-0.066379, 6.661143, 14.479751], [2.403767, 10.198576, 14.248958], [1.169251, 8.500797, 15.612803], [-0.067765, 4.403572, 15.416371], [2.404805, 10.309773, 16.717255], [1.168852, 6.217318, 16.54797], [-0.067566, 4.544409, 17.855717], [-0.068313, 8.033285, 17.662147], [2.379314, 2.953416, 0.655798], [2.385863, 6.439439, 0.469794], [1.147349, 4.767765, 1.767269], [-0.086532, 0.690085, 1.615931], [2.386339, 6.586438, 2.910123], [1.165311, 2.495196, 2.738012], [-0.084194, 0.791268, 4.085654], [2.358006, 4.376958, 3.840605], [3.64293, 8.364784, 13.22057], [1.164212, 4.839393, 13.305096], [-0.073632, 2.971284, 12.068857], [-0.074805, 6.559787, 12.067201], [1.151117, 4.819464, 10.861558], [1.143252, 8.336484, 10.893186], [2.391734, 6.640222, 9.667104], [1.157976, 2.600508, 9.894596], [1.154805, 8.405096, 8.466503], [-0.084184, 4.369981, 8.711596], [1.193954, 2.679932, 7.448956], [1.124258, 6.182409, 7.554618], [2.34789, 4.517769, 6.365531], [2.39314, 7.855324, 6.352337], [1.141445, 6.14651, 5.048035], [1.065489, 2.661992, 5.111811], [2.405092, 6.659243, 14.481963], [4.876953, 10.197991, 14.246793], [3.639064, 8.500298, 15.613906], [2.402672, 4.402307, 15.416534], [4.875587, 10.30847, 16.71474], [3.640547, 6.216335, 16.548333], [2.405586, 4.544121, 17.855586], [2.404614, 8.032866, 17.667994], [4.861387, 2.952295, 0.65523], [4.856384, 6.440771, 0.468841], [3.622061, 4.757121, 1.791659], [2.383756, 0.675476, 1.600861], [4.864548, 6.578104, 2.903543], [3.621555, 2.481587, 2.679287], [2.338105, 0.725288, 4.045978], [4.888679, 4.377741, 3.843924], [-1.299228, 8.367704, 13.208848], [3.637658, 4.839697, 13.308711], [2.389682, 2.980843, 12.091641], [2.394634, 6.559435, 12.071596], [3.631938, 4.83634, 10.873797], [3.630041, 8.340342, 10.901348], [4.867184, 6.643581, 9.662712], [3.628989, 2.606944, 10.000649], [3.628712, 8.404084, 8.466599], [2.377393, 4.421797, 8.769626], [3.63103, 2.717189, 7.7056], [3.645433, 6.173316, 7.555459], [4.912975, 4.514717, 6.360312], [4.828127, 8.050708, 6.268059], [3.628624, 6.096769, 5.04956], [3.620853, 2.542639, 5.271068], [4.877983, 6.660442, 14.481599], [-0.069642, 10.198043, 14.247126], [-1.30227, 8.50077, 15.608053], [4.875692, 4.403326, 15.416787], [-0.066445, 10.309287, 16.716896], [-1.301899, 6.217838, 16.551996], [4.878702, 4.542217, 17.857102], [4.877208, 8.032612, 17.66147], [-0.086266, 2.950395, 0.672076], [-0.089904, 6.4447, 0.465285], [6.09338, 4.761622, 1.764616], [4.857514, 0.674227, 1.604301], [-0.092459, 6.577631, 2.899532], [6.072459, 2.491132, 2.741744], [4.904543, 0.70719, 4.060421], [-0.090402, 4.372822, 3.842958], [1.172461, 8.366349, 13.216786], [6.110495, 4.839225, 13.305587], [4.87645, 2.981019, 12.092997], [4.874552, 6.560274, 12.070677], [6.107372, 4.817834, 10.862701], [-1.313393, 8.3445, 10.879084], [-0.086809, 6.61801, 9.655491], [6.097467, 2.59667, 9.895652], [-1.313438, 8.439188, 8.450943], [4.886269, 4.42314, 8.765907], [6.064232, 2.67067, 7.446822], [6.108198, 6.232545, 7.520546], [-0.087524, 4.46053, 6.294398], [-0.054224, 8.070844, 6.267749], [6.099041, 6.187926, 5.056544], [6.177081, 2.651509, 5.113971]]}, "relaxed_by_dft_angstrom": {"symbols": ["Co", "Co", "Co", "Co", "Co", "Co", "Co", "Co", "Co", "Co", "Co", "Co", "Co", "Co", "Co", "Co", "Co", "Co", "Co", "Co", "Co", "Co", "Co", "Co", "Co", "Co", "Co", "Co", "Co", "Co", "Co", "Co", "Co", "Co", "Co", "Co", "Co", "Co", "Co", "Co", "Co", "Co", "Co", "Co", "Co", "Co", "Co", "Co", "Co", "Co", "Co", "Co", "Co", "Co", "Co", "Co", "Co", "Co", "Co", "Co", "Co", "Co", "Co", "Hf", "Co", "Co", "Co", "Co", "Co", "Co", "Co", "Co", "Co", "Co", "Co", "Co", "Co", "Co", "Co", "Co", "Co", "Co", "Co", "Co", "Co", "Co", "Co", "Co", "Co", "Co", "Co", "Co", "Co", "Co", "Co", "Co"], "cell": [[7.4136, 0.0, 0.0], [-1.2356, 7.573413, 0.0], [-1.215007, 3.408036, 18.323157]], "positions": [[-0.067199, 6.656245, 14.481067], [2.403808, 10.193509, 14.246708], [1.169159, 8.49548, 15.612567], [-0.068293, 4.399989, 15.416882], [2.405371, 10.306741, 16.714634], [1.169774, 6.213435, 16.546645], [-0.06826, 4.544472, 17.854419], [-0.069889, 8.034907, 17.65703], [2.377145, 2.950231, 0.651554], [2.384925, 6.439393, 0.463289], [1.147015, 4.768938, 1.763989], [-0.08737, 0.696425, 1.618155], [2.385159, 6.577135, 2.903243], [1.17059, 2.502795, 2.739087], [-0.082441, 0.793982, 4.084933], [2.355567, 4.384209, 3.832393], [3.642775, 8.3558, 13.223233], [1.164274, 4.833227, 13.303544], [-0.07418, 2.966283, 12.071478], [-0.075876, 6.556816, 12.070247], [1.152016, 4.811323, 10.867341], [1.137591, 8.327809, 10.890313], [2.39264, 6.635711, 9.66308], [1.158172, 2.600367, 9.903527], [1.154354, 8.408466, 8.461737], [-0.087336, 4.368916, 8.717698], [1.182897, 2.682594, 7.447022], [1.118298, 6.188714, 7.55931], [2.339187, 4.527815, 6.374546], [2.395487, 7.829185, 6.360161], [1.143825, 6.165677, 5.047361], [1.060581, 2.681098, 5.111893], [2.404989, 6.653158, 14.480631], [4.875856, 10.192618, 14.246997], [3.638245, 8.494684, 15.613232], [2.402154, 4.396716, 15.414368], [4.876356, 10.306055, 16.712876], [3.638392, 6.213205, 16.545234], [2.405694, 4.542728, 17.856414], [2.404763, 8.030769, 17.667279], [4.864852, 2.948965, 0.648887], [4.857792, 6.442733, 0.468128], [3.621383, 4.751446, 1.795694], [2.384797, 0.672284, 1.605475], [4.868164, 6.576752, 2.903779], [3.622385, 2.495241, 2.652493], [2.334749, 0.728947, 4.043151], [4.892824, 4.3916, 3.835208], [-1.299498, 8.361884, 13.207485], [3.638085, 4.830464, 13.309352], [2.388501, 2.976084, 12.093254], [2.39352, 6.555177, 12.068115], [3.6311, 4.83073, 10.874993], [3.630631, 8.331176, 10.898623], [4.866278, 6.642145, 9.663593], [3.627579, 2.604828, 10.020992], [3.630875, 8.409018, 8.463219], [2.378604, 4.419985, 8.774985], [3.631508, 2.728148, 7.729777], [3.647121, 6.178022, 7.564458], [4.923753, 4.519165, 6.367816], [4.826331, 8.063051, 6.261402], [3.627182, 6.101085, 5.046562], [3.625071, 2.556327, 5.265409], [4.877757, 6.655713, 14.482411], [-0.069314, 10.192457, 14.246913], [-1.302499, 8.498506, 15.602716], [4.87529, 4.40047, 15.414322], [-0.0673, 10.307766, 16.716152], [-1.302914, 6.213319, 16.554717], [4.878659, 4.540167, 17.856116], [4.877415, 8.035798, 17.654873], [-0.087098, 2.949659, 0.668703], [-0.091116, 6.445816, 0.468575], [6.096138, 4.758457, 1.760875], [4.856498, 0.671678, 1.605761], [-0.093665, 6.579005, 2.893566], [6.064389, 2.494619, 2.745078], [4.907974, 0.707053, 4.06155], [-0.090746, 4.388349, 3.85046], [1.173297, 8.358391, 13.219285], [6.111945, 4.833608, 13.303713], [4.878875, 2.97688, 12.096175], [4.876101, 6.555445, 12.071864], [6.104804, 4.812202, 10.869563], [-1.313123, 8.341575, 10.873966], [-0.088334, 6.610508, 9.654611], [6.093643, 2.597462, 9.904239], [-1.313782, 8.438117, 8.450831], [4.884491, 4.423782, 8.770145], [6.076234, 2.670899, 7.440404], [6.109487, 6.240021, 7.517391], [-0.086337, 4.47272, 6.298446], [-0.049951, 8.083324, 6.26024], [6.097914, 6.209173, 5.065337], [6.190212, 2.665167, 5.112322]]}}, {"cell": "clean Σ7(0001) twist boundary", "dft_version": "0.2.0", "k_mesh": [5, 5, 2], "energy_eV": -431046.17620130535, "stress_GPa": [[-1.3442, -0.006, 0.0108], [-0.006, -1.329, -0.0313], [0.0108, -0.0313, -3.2466]], "total_site_moment_bohr_magnetons": 160.09, "start_made_by": "relaxation in the learned potential PET-OMat", "start_angstrom": {"symbols": ["Co", "Co", "Co", "Co", "Co", "Co", "Co", "Co", "Co", "Co", "Co", "Co", "Co", "Co", "Co", "Co", "Co", "Co", "Co", "Co", "Co", "Co", "Co", "Co", "Co", "Co", "Co", "Co", "Co", "Co", "Co", "Co", "Co", "Co", "Co", "Co", "Co", "Co", "Co", "Co", "Co", "Co", "Co", "Co", "Co", "Co", "Co", "Co", "Co", "Co", "Co", "Co", "Co", "Co", "Co", "Co", "Co", "Co", "Co", "Co", "Co", "Co", "Co", "Co", "Co", "Co", "Co", "Co", "Co", "Co", "Co", "Co", "Co", "Co", "Co", "Co", "Co", "Co", "Co", "Co", "Co", "Co", "Co", "Co"], "cell": [[6.178, 2.140122, 0.0], [1.2356, 6.420366, 0.0], [1.2356, -3.56687, 24.167073]], "positions": [[3.109958, 3.232717, 21.205928], [8.099019, 4.728176, 19.216501], [3.102737, -1.06841, 21.168282], [1.842533, -1.735277, 19.167559], [4.30839, 1.082923, 21.205928], [3.066512, 0.329176, 19.167559], [5.570951, 3.195693, 21.205928], [4.329766, 2.503778, 19.193029], [5.565366, -1.063092, 21.180393], [5.607125, 4.547676, 19.216501], [6.792076, 1.072266, 21.168282], [5.461155, 0.375604, 19.216501], [8.036886, 3.227232, 21.168282], [6.844653, 2.497068, 19.167559], [0.62075, 0.366037, 1.018913], [8.038783, 4.641519, 23.182431], [1.853599, 2.504658, 1.017459], [1.856845, -1.771724, 23.183884], [3.093213, 4.64079, 1.018913], [3.09092, 0.359794, 23.183884], [4.332936, 6.784751, 1.018913], [4.329766, 2.503778, 23.198662], [4.329766, 2.503778, 1.002681], [4.326596, -1.777195, 23.182431], [5.568612, 4.647761, 1.017459], [5.56632, 0.366766, 23.182431], [6.802687, 6.77928, 1.017459], [6.805933, 2.502897, 23.183884], [0.560513, 0.27938, 4.984842], [5.549575, 1.774838, 2.995415], [1.814879, 2.510487, 5.033784], [0.622646, 1.780323, 3.033061], [3.198378, 4.631952, 4.984842], [1.867456, 3.935289, 3.033061], [3.052408, 0.459879, 4.984842], [3.094166, 6.070648, 3.02095], [4.329766, 2.503778, 5.008314], [3.088582, 1.811862, 2.995415], [5.593021, 4.678379, 5.033784], [4.351142, 3.924633, 2.995415], [6.816999, 6.742833, 5.033784], [5.556796, 6.075965, 3.033061], [1.35106, -1.677017, 15.078952], [6.196111, 0.234161, 17.068379], [4.862754, 3.838095, 15.116598], [3.460077, 3.582513, 17.117321], [7.140845, 2.893567, 15.078952], [5.698824, 2.717583, 17.117321], [3.261794, -0.125582, 15.078952], [1.858566, -0.349718, 17.091851], [6.800966, 5.357274, 15.104486], [4.126539, -1.165478, 17.068379], [2.90772, 2.2982, 15.116598], [7.609048, 4.162406, 17.068379], [5.218825, 1.375039, 15.116598], [3.830398, 1.211237, 17.117321], [2.564355, 4.742569, 11.098894], [6.095178, 0.264987, 13.102449], [4.855951, 3.824851, 11.100347], [3.448776, 3.620003, 13.100996], [7.151322, 2.913273, 11.098894], [5.736941, 2.708625, 13.100996], [3.273622, -0.144509, 11.098894], [1.858566, -0.349718, 13.086218], [6.800966, 5.357274, 11.115126], [5.38591, 5.152064, 13.102449], [2.922591, 2.298931, 11.100347], [1.508211, 2.094282, 13.102449], [5.210756, 1.387552, 11.100347], [3.803581, 1.182705, 13.100996], [2.463421, 4.773394, 7.132964], [7.308473, 6.684573, 9.122391], [4.829134, 3.796319, 7.084023], [3.440708, 3.632517, 9.084745], [1.050484, 0.84515, 7.132964], [5.751812, 2.709356, 9.084745], [4.532993, 6.173033, 7.132964], [1.858566, -0.349718, 9.096857], [6.800966, 5.357274, 7.109492], [5.397738, 5.133138, 9.122391], [2.960709, 2.289972, 7.084023], [1.518688, 2.113989, 9.122391], [5.199456, 1.425042, 7.084023], [3.796779, 1.169461, 9.084745]]}, "relaxed_by_dft_angstrom": {"symbols": ["Co", "Co", "Co", "Co", "Co", "Co", "Co", "Co", "Co", "Co", "Co", "Co", "Co", "Co", "Co", "Co", "Co", "Co", "Co", "Co", "Co", "Co", "Co", "Co", "Co", "Co", "Co", "Co", "Co", "Co", "Co", "Co", "Co", "Co", "Co", "Co", "Co", "Co", "Co", "Co", "Co", "Co", "Co", "Co", "Co", "Co", "Co", "Co", "Co", "Co", "Co", "Co", "Co", "Co", "Co", "Co", "Co", "Co", "Co", "Co", "Co", "Co", "Co", "Co", "Co", "Co", "Co", "Co", "Co", "Co", "Co", "Co", "Co", "Co", "Co", "Co", "Co", "Co", "Co", "Co", "Co", "Co", "Co", "Co"], "cell": [[6.178, 2.140122, 0.0], [1.2356, 6.420366, 0.0], [1.2356, -3.56687, 24.167073]], "positions": [[3.113488, 3.237392, 21.178122], [8.104955, 4.732617, 19.207993], [3.109112, -1.064983, 21.14821], [1.845696, -1.74068, 19.164713], [4.302576, 1.083643, 21.178122], [3.06961, 0.334617, 19.164713], [5.573234, 3.190298, 21.178122], [4.329766, 2.503778, 19.206269], [5.565366, -1.063092, 21.175832], [5.608003, 4.540315, 19.207993], [6.791856, 1.065032, 21.14821], [5.454341, 0.378523, 19.207993], [8.030731, 3.231041, 21.14821], [6.838393, 2.497031, 19.164713], [0.619379, 0.366729, 1.002921], [8.040153, 4.640826, 23.198422], [1.853692, 2.502887, 0.995248], [1.855358, -1.77269, 23.206095], [3.093298, 4.639257, 1.002921], [3.0925, 0.358989, 23.206095], [4.334221, 6.785591, 1.002921], [4.329766, 2.503778, 23.218346], [4.329766, 2.503778, 0.982997], [4.325311, -1.778036, 23.198422], [5.567032, 4.648567, 0.995248], [5.566234, 0.368299, 23.198422], [6.804175, 6.780246, 0.995248], [6.805841, 2.504668, 23.206095], [0.554578, 0.274939, 4.99335], [5.546044, 1.770163, 3.023222], [1.821139, 2.510525, 5.03663], [0.628802, 1.776515, 3.053133], [3.205192, 4.629032, 4.99335], [1.867677, 3.942524, 3.053133], [3.051529, 0.467241, 4.99335], [3.094166, 6.070648, 3.025511], [4.329766, 2.503778, 4.995074], [3.086298, 1.817257, 3.023222], [5.589923, 4.672939, 5.03663], [4.356956, 3.923913, 3.023222], [6.813837, 6.748235, 5.03663], [5.55042, 6.072539, 3.053133], [1.356725, -1.678507, 15.106758], [6.203522, 0.234343, 17.076887], [4.869883, 3.839346, 15.13667], [3.459219, 3.588715, 17.120167], [7.136722, 2.889405, 15.106758], [5.704623, 2.715225, 17.120167], [3.260251, -0.119931, 15.106758], [1.858566, -0.349718, 17.078611], [6.800966, 5.357274, 15.109048], [4.122676, -1.15915, 17.076887], [2.903072, 2.303748, 15.13667], [7.6055, 4.155896, 17.076887], [5.216344, 1.368239, 15.13667], [3.825457, 1.207394, 17.120167], [2.563706, 4.741177, 11.114885], [6.095826, 0.266379, 13.086458], [4.854928, 3.8263, 11.122559], [3.44701, 3.619842, 13.078785], [7.15044, 2.914531, 11.114885], [5.737685, 2.710235, 13.078785], [3.275152, -0.144374, 11.114885], [1.858566, -0.349718, 13.066533], [6.800966, 5.357274, 11.13481], [5.384381, 5.15193, 13.086458], [2.921848, 2.29732, 11.122559], [1.509092, 2.093025, 13.086458], [5.212523, 1.387713, 11.122559], [3.804604, 1.181256, 13.078785], [2.45601, 4.773212, 7.124457], [7.302807, 6.686062, 9.094585], [4.834076, 3.800162, 7.081176], [3.443188, 3.639317, 9.064674], [1.054032, 0.851659, 7.124457], [5.756461, 2.703808, 9.064674], [4.536856, 6.166706, 7.124457], [1.858566, -0.349718, 9.092295], [6.800966, 5.357274, 7.122733], [5.399281, 5.127486, 9.094585], [2.95491, 2.292331, 7.081176], [1.52281, 2.118151, 9.094585], [5.200313, 1.418841, 7.081176], [3.78965, 1.168209, 9.064674]]}}, {"cell": "Σ7(0001) twist boundary with one Hf", "site": "in place of one Co, 0.4 Å from site 1, with like sites only 2.26 Å apart, 16 neighbours at 2.41–3.07 Å and the next at 3.58, -0.3 µB", "energy_from_the_grain_eV": -0.495, "dft_version": "0.2.0", "k_mesh": [5, 5, 2], "energy_eV": -441647.76063785003, "stress_GPa": [[-3.2472, 0.0019, 0.0283], [0.0019, -3.2343, 0.0018], [0.0283, 0.0018, -5.4217]], "total_site_moment_bohr_magnetons": 155.82, "start_made_by": "relaxation in the learned potential PET-OMat", "start_angstrom": {"symbols": ["Co", "Co", "Co", "Co", "Co", "Co", "Co", "Co", "Co", "Co", "Co", "Co", "Co", "Co", "Co", "Co", "Co", "Co", "Co", "Co", "Co", "Co", "Co", "Co", "Co", "Co", "Co", "Co", "Hf", "Co", "Co", "Co", "Co", "Co", "Co", "Co", "Co", "Co", "Co", "Co", "Co", "Co", "Co", "Co", "Co", "Co", "Co", "Co", "Co", "Co", "Co", "Co", "Co", "Co", "Co", "Co", "Co", "Co", "Co", "Co", "Co", "Co", "Co", "Co", "Co", "Co", "Co", "Co", "Co", "Co", "Co", "Co", "Co", "Co", "Co", "Co", "Co", "Co", "Co", "Co", "Co", "Co", "Co", "Co"], "cell": [[6.178, 2.140122, 0.0], [1.2356, 6.420366, 0.0], [1.2356, -3.56687, 24.167073]], "positions": [[3.276505, 3.426429, 21.164265], [8.238174, 4.888296, 19.16728], [3.292201, -0.875501, 21.156812], [2.062723, -1.609546, 19.172944], [4.478634, 1.281446, 21.149078], [3.205934, 0.491209, 19.213055], [5.739512, 3.402236, 21.139765], [4.469528, 2.705311, 19.189029], [5.75545, -0.837141, 21.172326], [5.851563, 4.821648, 19.207391], [6.995258, 1.275444, 21.147499], [5.700985, 0.673165, 19.207391], [8.200459, 3.438641, 21.147499], [6.973511, 2.70834, 19.164281], [0.800403, 0.568951, 0.991231], [8.218849, 4.847965, 23.185033], [2.037381, 2.713065, 0.956312], [2.03497, -1.574729, 23.191252], [3.278692, 4.843818, 0.962531], [3.271107, 0.565724, 23.179516], [4.513292, 6.993949, 0.961248], [4.507387, 2.710127, 23.188725], [4.503028, 2.70508, 0.958839], [4.51051, -1.574823, 23.173297], [5.736994, 4.85004, 0.955029], [5.744313, 0.573641, 23.173297], [6.983427, 6.984376, 0.955029], [6.979681, 2.710151, 23.179092], [0.795839, 0.563817, 5.209686], [5.713223, 1.970172, 2.982162], [2.044689, 2.816966, 4.9741], [0.804181, 2.025025, 2.974427], [3.373265, 4.790401, 4.979765], [2.057461, 4.181368, 2.98983], [3.375445, 0.627049, 4.9861], [3.304143, 6.261585, 2.958913], [4.414046, 2.655021, 4.958016], [3.22698, 1.998105, 2.997565], [5.644866, 4.90685, 4.980435], [4.538232, 4.097703, 2.997565], [6.96947, 6.878809, 4.980435], [5.737797, 6.271824, 2.982063], [1.173658, -1.870382, 15.156653], [5.962865, -0.044273, 17.088963], [4.69316, 3.611054, 15.14892], [3.27212, 3.427959, 17.131087], [6.975652, 2.704219, 15.124777], [5.609515, 2.484841, 17.120978], [3.092067, -0.318954, 15.146852], [1.681349, -0.512855, 17.104894], [6.607098, 5.139603, 15.123605], [3.868447, -1.44215, 17.088963], [2.724651, 2.109539, 15.14892], [7.472709, 4.004162, 17.126643], [5.058131, 1.163223, 15.139119], [3.693014, 1.053747, 17.083298], [2.375776, 4.515805, 11.159237], [5.924567, 0.057789, 13.125479], [4.668907, 3.651918, 11.165458], [3.271209, 3.421594, 13.116264], [6.978892, 2.709638, 11.159298], [5.564534, 2.50854, 13.09882], [3.112312, -0.34454, 11.165998], [1.684227, -0.557294, 13.101347], [6.615894, 5.164508, 11.169691], [5.209487, 4.948636, 13.125479], [2.771825, 2.09599, 11.165458], [1.336186, 1.894005, 13.10504], [5.036411, 1.165349, 11.172219], [3.627409, 0.978406, 13.119259], [2.334714, 4.553106, 7.062677], [7.135395, 6.511916, 9.073906], [4.723279, 3.665968, 7.068341], [3.275455, 3.428556, 9.05268], [0.805323, 0.574768, 7.551981], [5.483254, 2.491457, 9.208024], [4.293158, 6.01555, 7.067578], [1.735415, -0.626105, 9.223537], [6.691041, 5.141977, 7.089327], [5.250942, 4.942271, 9.073906], [2.752663, 2.052214, 7.068341], [1.373425, 1.978161, 9.20029], [5.017439, 1.235329, 7.073242], [3.599331, 0.945785, 9.08164]]}, "relaxed_by_dft_angstrom": {"symbols": ["Co", "Co", "Co", "Co", "Co", "Co", "Co", "Co", "Co", "Co", "Co", "Co", "Co", "Co", "Co", "Co", "Co", "Co", "Co", "Co", "Co", "Co", "Co", "Co", "Co", "Co", "Co", "Co", "Hf", "Co", "Co", "Co", "Co", "Co", "Co", "Co", "Co", "Co", "Co", "Co", "Co", "Co", "Co", "Co", "Co", "Co", "Co", "Co", "Co", "Co", "Co", "Co", "Co", "Co", "Co", "Co", "Co", "Co", "Co", "Co", "Co", "Co", "Co", "Co", "Co", "Co", "Co", "Co", "Co", "Co", "Co", "Co", "Co", "Co", "Co", "Co", "Co", "Co", "Co", "Co", "Co", "Co", "Co", "Co"], "cell": [[6.178, 2.140122, 0.0], [1.2356, 6.420366, 0.0], [1.2356, -3.56687, 24.167073]], "positions": [[3.270849, 3.420273, 21.163056], [8.241069, 4.883731, 19.164315], [3.28574, -0.877673, 21.169827], [2.052648, -1.615599, 19.161034], [4.484773, 1.275037, 21.171576], [3.20262, 0.477608, 19.20945], [5.729334, 3.3999, 21.156583], [4.460384, 2.71067, 19.165263], [5.748942, -0.840385, 21.169762], [5.852645, 4.828929, 19.209134], [7.001176, 1.278198, 21.154983], [5.699476, 0.669523, 19.211495], [8.203084, 3.440122, 21.155286], [6.978994, 2.70547, 19.187101], [0.800231, 0.566989, 1.019453], [8.217141, 4.845439, 23.183064], [2.036969, 2.712772, 0.968356], [2.033038, -1.576798, 23.183321], [3.276052, 4.843072, 0.96763], [3.267996, 0.563493, 23.159254], [4.513163, 6.991277, 0.962812], [4.505128, 2.70998, 23.18336], [4.50151, 2.704608, 0.967745], [4.509745, -1.575031, 23.159331], [5.736397, 4.849976, 0.96279], [5.741472, 0.569708, 23.15914], [6.97885, 6.979939, 0.962898], [6.977754, 2.70594, 23.174593], [0.80431, 0.569808, 5.22404], [5.705344, 1.97541, 2.951535], [2.042555, 2.823969, 4.977111], [0.804006, 2.038748, 2.95277], [3.37128, 4.789609, 4.976233], [2.061087, 4.190756, 2.984282], [3.38113, 0.612288, 4.976685], [3.309364, 6.250683, 2.952071], [4.410358, 2.655602, 4.97538], [3.212073, 1.987133, 2.984939], [5.655964, 4.919495, 4.974601], [4.54446, 4.08619, 2.984361], [6.965487, 6.877665, 4.973184], [5.743669, 6.275005, 2.971113], [1.173379, -1.859542, 15.144392], [5.954919, -0.046041, 17.089095], [4.692445, 3.605834, 15.146082], [3.275657, 3.422769, 17.111898], [6.981218, 2.710731, 15.119529], [5.61411, 2.495169, 17.13254], [3.098944, -0.319626, 15.128921], [1.674726, -0.504567, 17.128381], [6.60614, 5.14364, 15.130671], [3.872445, -1.439919, 17.086673], [2.724161, 2.105325, 15.145605], [7.477184, 4.001763, 17.129147], [5.063734, 1.168401, 15.131044], [3.705442, 1.057921, 17.0888], [2.369684, 4.51233, 11.154681], [5.92466, 0.05909, 13.139356], [4.670034, 3.661514, 11.153921], [3.274947, 3.4238, 13.133021], [6.980874, 2.710119, 11.145977], [5.561201, 2.512071, 13.099831], [3.109136, -0.325681, 11.166421], [1.684889, -0.560433, 13.099831], [6.603591, 5.154984, 11.166588], [5.213197, 4.951142, 13.139205], [2.783016, 2.095451, 11.153925], [1.342013, 1.899113, 13.099873], [5.052271, 1.160679, 11.165905], [3.628169, 0.981294, 13.13894], [2.338018, 4.559676, 7.052976], [7.135543, 6.535686, 9.075722], [4.725833, 3.659273, 7.05613], [3.272756, 3.422446, 9.026393], [0.800762, 0.566818, 7.630165], [5.447463, 2.492907, 9.239633], [4.290587, 6.014113, 7.058517], [1.754777, -0.649896, 9.239494], [6.695378, 5.146093, 7.058911], [5.273088, 4.941217, 9.076387], [2.751588, 2.042229, 7.058088], [1.380222, 2.002844, 9.240575], [5.008646, 1.242573, 7.057258], [3.587901, 0.930195, 9.076878]]}}, {"cell": "Σ7(0001) twist boundary with one Hf", "site": "in place of one Co, 0.0 Å from site 4, with like sites only 2.50 Å apart, 12 neighbours at 2.53–2.64 Å and the next at 3.28, -0.3 µB", "energy_from_the_grain_eV": 0.086, "dft_version": "0.2.0", "k_mesh": [5, 5, 2], "energy_eV": -441647.1736143405, "stress_GPa": [[-3.7464, -0.0227, -0.0753], [-0.0227, -3.8528, -0.1193], [-0.0753, -0.1193, -5.5692]], "total_site_moment_bohr_magnetons": 155.84, "start_made_by": "relaxation in the learned potential PET-OMat", "start_angstrom": {"symbols": ["Co", "Co", "Co", "Co", "Co", "Co", "Co", "Co", "Co", "Co", "Co", "Co", "Co", "Co", "Co", "Co", "Co", "Co", "Co", "Co", "Co", "Co", "Co", "Co", "Co", "Co", "Co", "Co", "Co", "Co", "Co", "Co", "Co", "Co", "Co", "Co", "Co", "Co", "Co", "Co", "Co", "Co", "Co", "Co", "Hf", "Co", "Co", "Co", "Co", "Co", "Co", "Co", "Co", "Co", "Co", "Co", "Co", "Co", "Co", "Co", "Co", "Co", "Co", "Co", "Co", "Co", "Co", "Co", "Co", "Co", "Co", "Co", "Co", "Co", "Co", "Co", "Co", "Co", "Co", "Co", "Co", "Co", "Co", "Co"], "cell": [[6.178, 2.140122, 0.0], [1.2356, 6.420366, 0.0], [1.2356, -3.56687, 24.167073]], "positions": [[3.128032, 3.239211, 21.20796], [8.1179, 4.724631, 19.211037], [3.132367, -1.060023, 21.19196], [1.874304, -1.722081, 19.231894], [4.324813, 1.079626, 21.210901], [3.101463, 0.341859, 19.195554], [5.591912, 3.187854, 21.230494], [4.339279, 2.501028, 19.266708], [5.592069, -1.059831, 21.203659], [5.630688, 4.525741, 19.276798], [6.810645, 1.066422, 21.194561], [5.488176, 0.390555, 19.23684], [8.059309, 3.238726, 21.188448], [6.885249, 2.500315, 19.242565], [0.635157, 0.367086, 1.019232], [8.056953, 4.64349, 23.22499], [1.869233, 2.504032, 1.01156], [1.874889, -1.773803, 23.232857], [3.109985, 4.640102, 1.019739], [3.111055, 0.360971, 23.235127], [4.34986, 6.786752, 1.018314], [4.344952, 2.503303, 23.244702], [4.346071, 2.504865, 0.999515], [4.34534, -1.775772, 23.22582], [5.583276, 4.649184, 1.011326], [5.583209, 0.36877, 23.226741], [6.820676, 6.781386, 1.012722], [6.826989, 2.505626, 23.236042], [0.565458, 0.268914, 4.987083], [5.557507, 1.769811, 3.028151], [1.828488, 2.510945, 5.030109], [0.641387, 1.77536, 3.058283], [3.218378, 4.627792, 4.991128], [1.881116, 3.943121, 3.058751], [3.062437, 0.469595, 4.987914], [3.107862, 6.070648, 3.030673], [4.339902, 2.504168, 4.990035], [3.098931, 1.818496, 3.027991], [5.600496, 4.670009, 5.03335], [4.370314, 3.923851, 3.029011], [6.823521, 6.747575, 5.031201], [5.56293, 6.071918, 3.058723], [1.271466, -1.650821, 15.090917], [6.183952, 0.228534, 17.0832], [4.854842, 3.835343, 15.188007], [3.351967, 3.559543, 17.259411], [7.181958, 2.839841, 15.100395], [5.720417, 2.627013, 17.275974], [3.254302, -0.057121, 15.116899], [1.874824, -0.380026, 17.089124], [6.838039, 5.399408, 15.090344], [4.147244, -1.056977, 17.241894], [2.814454, 2.275334, 15.133818], [7.518291, 4.138196, 17.067843], [5.200743, 1.30013, 15.129137], [3.785751, 1.258127, 17.113196], [2.550721, 4.757812, 11.072468], [6.08074, 0.26896, 13.039871], [4.846128, 3.828727, 11.105085], [3.383144, 3.615717, 12.98412], [7.15142, 2.914216, 11.078606], [5.758103, 2.671681, 12.985256], [3.262855, -0.132821, 11.078399], [1.878104, -0.367178, 13.055696], [6.805382, 5.355832, 11.092419], [5.389638, 5.201248, 12.993686], [2.907009, 2.291495, 11.086361], [1.464536, 2.077899, 13.073105], [5.192005, 1.380738, 11.08065], [3.791402, 1.216786, 13.071227], [2.452265, 4.775709, 7.106274], [7.295448, 6.689137, 9.064456], [4.830816, 3.802823, 7.070175], [3.436439, 3.641823, 9.044326], [1.049182, 0.857129, 7.106223], [5.75027, 2.70721, 9.043615], [4.533792, 6.165685, 7.106508], [1.852992, -0.346239, 9.060815], [6.798055, 5.360244, 7.107326], [5.391779, 5.130135, 9.072837], [2.954017, 2.296747, 7.065364], [1.515754, 2.119965, 9.064467], [5.198135, 1.421496, 7.064562], [3.782081, 1.1713, 9.033784]]}, "relaxed_by_dft_angstrom": {"symbols": ["Co", "Co", "Co", "Co", "Co", "Co", "Co", "Co", "Co", "Co", "Co", "Co", "Co", "Co", "Co", "Co", "Co", "Co", "Co", "Co", "Co", "Co", "Co", "Co", "Co", "Co", "Co", "Co", "Co", "Co", "Co", "Co", "Co", "Co", "Co", "Co", "Co", "Co", "Co", "Co", "Co", "Co", "Co", "Co", "Hf", "Co", "Co", "Co", "Co", "Co", "Co", "Co", "Co", "Co", "Co", "Co", "Co", "Co", "Co", "Co", "Co", "Co", "Co", "Co", "Co", "Co", "Co", "Co", "Co", "Co", "Co", "Co", "Co", "Co", "Co", "Co", "Co", "Co", "Co", "Co", "Co", "Co", "Co", "Co"], "cell": [[6.178, 2.140122, 0.0], [1.2356, 6.420366, 0.0], [1.2356, -3.56687, 24.167073]], "positions": [[3.123929, 3.244146, 21.207856], [8.113056, 4.731972, 19.208363], [3.127033, -1.053421, 21.198311], [1.866275, -1.720697, 19.225433], [4.326031, 1.08271, 21.216057], [3.096742, 0.357137, 19.205488], [5.589563, 3.194155, 21.247416], [4.335074, 2.511759, 19.268005], [5.591777, -1.052647, 21.202444], [5.62649, 4.532319, 19.297922], [6.80635, 1.071793, 21.19747], [5.48368, 0.405006, 19.228745], [8.061704, 3.24234, 21.195243], [6.888204, 2.509875, 19.25393], [0.636447, 0.367414, 1.023158], [8.054893, 4.644952, 23.224722], [1.868927, 2.503769, 1.015139], [1.874496, -1.771242, 23.224929], [3.111049, 4.639232, 1.024409], [3.110778, 0.363111, 23.23515], [4.350156, 6.786412, 1.020134], [4.343277, 2.503943, 23.240435], [4.346665, 2.504515, 1.005739], [4.346046, -1.773142, 23.222678], [5.584674, 4.648323, 1.01701], [5.582869, 0.370771, 23.224443], [6.82086, 6.781891, 1.018267], [6.827748, 2.505223, 23.234247], [0.566458, 0.265997, 4.984943], [5.558454, 1.770231, 3.023914], [1.829355, 2.511211, 5.02861], [0.641463, 1.775227, 3.054979], [3.221894, 4.628952, 4.991998], [1.882017, 3.942015, 3.056342], [3.063655, 0.471445, 4.986237], [3.108585, 6.070014, 3.029754], [4.340954, 2.504376, 4.990808], [3.099514, 1.816882, 3.023124], [5.602648, 4.66893, 5.036654], [4.37065, 3.923879, 3.025932], [6.824908, 6.745852, 5.031129], [5.564489, 6.070667, 3.056254], [1.266921, -1.659436, 15.081333], [6.183703, 0.219697, 17.074781], [4.857102, 3.832487, 15.169249], [3.353883, 3.550908, 17.251115], [7.193386, 2.826589, 15.10133], [5.719632, 2.615468, 17.287916], [3.264599, -0.05369, 15.108954], [1.893885, -0.395989, 17.094971], [6.846083, 5.396436, 15.081943], [4.157745, -1.062681, 17.247546], [2.805482, 2.265297, 15.129999], [7.504298, 4.122808, 17.077216], [5.205088, 1.294989, 15.12341], [3.790248, 1.257908, 17.120115], [2.547729, 4.759652, 11.066416], [6.083556, 0.267661, 13.057748], [4.844799, 3.827022, 11.08207], [3.388282, 3.613338, 12.984108], [7.152063, 2.912469, 11.074114], [5.759368, 2.67308, 12.981822], [3.261487, -0.130879, 11.075314], [1.88433, -0.374143, 13.072026], [6.807879, 5.356581, 11.08282], [5.38963, 5.199729, 12.984782], [2.904982, 2.290021, 11.082784], [1.457255, 2.073591, 13.085205], [5.188578, 1.377709, 11.073096], [3.796955, 1.226557, 13.094161], [2.447111, 4.777896, 7.103121], [7.295292, 6.690283, 9.067078], [4.826514, 3.802796, 7.068831], [3.432521, 3.63957, 9.046985], [1.048269, 0.860447, 7.100898], [5.750865, 2.706462, 9.045829], [4.531328, 6.164596, 7.103077], [1.853193, -0.348593, 9.054569], [6.795804, 5.362328, 7.104367], [5.390841, 5.133923, 9.076461], [2.95293, 2.296634, 7.061505], [1.511996, 2.119235, 9.064036], [5.195308, 1.423186, 7.060232], [3.782282, 1.173792, 9.031155]]}}, {"cell": "Σ7(0001) twist boundary with one Hf", "site": "in place of one Co, 0.0 Å from site 3, 12 neighbours at 2.50–2.65 Å and the next at 3.37, -0.3 µB", "energy_from_the_grain_eV": 0.121, "dft_version": "0.2.0", "k_mesh": [5, 5, 2], "energy_eV": -441647.13785800565, "stress_GPa": [[-3.6964, -0.0049, 0.006], [-0.0049, -3.6851, -0.0198], [0.006, -0.0198, -5.5985]], "total_site_moment_bohr_magnetons": 155.78, "start_made_by": "relaxation in the learned potential PET-OMat", "start_angstrom": {"symbols": ["Co", "Co", "Co", "Co", "Co", "Co", "Co", "Co", "Co", "Co", "Co", "Co", "Co", "Co", "Co", "Co", "Co", "Co", "Co", "Co", "Co", "Co", "Co", "Co", "Co", "Co", "Co", "Co", "Co", "Co", "Co", "Co", "Co", "Co", "Co", "Co", "Hf", "Co", "Co", "Co", "Co", "Co", "Co", "Co", "Co", "Co", "Co", "Co", "Co", "Co", "Co", "Co", "Co", "Co", "Co", "Co", "Co", "Co", "Co", "Co", "Co", "Co", "Co", "Co", "Co", "Co", "Co", "Co", "Co", "Co", "Co", "Co", "Co", "Co", "Co", "Co", "Co", "Co", "Co", "Co", "Co", "Co", "Co", "Co"], "cell": [[6.178, 2.140122, 0.0], [1.2356, 6.420366, 0.0], [1.2356, -3.56687, 24.167073]], "positions": [[3.115529, 3.237861, 21.159772], [8.108437, 4.736738, 19.200007], [3.112547, -1.065358, 21.128094], [1.84869, -1.73915, 19.158065], [4.305267, 1.084362, 21.159772], [3.070905, 0.335631, 19.158065], [5.575384, 3.191455, 21.159772], [4.33206, 2.50456, 19.200349], [5.56766, -1.06231, 21.159774], [5.612594, 4.538398, 19.200007], [6.792578, 1.065404, 21.128094], [5.453149, 0.378664, 19.200007], [8.033456, 3.233389, 21.128094], [6.840984, 2.496832, 19.158065], [0.625512, 0.384996, 0.95155], [8.041583, 4.640123, 23.171714], [1.844375, 2.504879, 0.95331], [1.855969, -1.770133, 23.169763], [3.078529, 4.634621, 0.95155], [3.094097, 0.357425, 23.169763], [4.349738, 6.774304, 0.95155], [4.33206, 2.50456, 23.185715], [4.33206, 2.50456, 0.956657], [4.32675, -1.775764, 23.171714], [5.576178, 4.658799, 0.95331], [5.570245, 0.369075, 23.171714], [6.811227, 6.770368, 0.95331], [6.810514, 2.506019, 23.169763], [0.658151, 0.289956, 4.92835], [5.595768, 1.749983, 2.923198], [1.757343, 2.462462, 5.091012], [0.592369, 1.783856, 3.055259], [3.144519, 4.710406, 4.92835], [1.883654, 3.906487, 3.055259], [3.015511, 0.373195, 4.92835], [3.09646, 6.07143, 2.92635], [4.33206, 2.50456, 5.035736], [3.046724, 1.787444, 2.923198], [5.582961, 4.755378, 5.091012], [4.353688, 3.976252, 2.923198], [6.891477, 6.716203, 5.091012], [5.577758, 6.103579, 3.055259], [1.360077, -1.677893, 15.125318], [6.208655, 0.234338, 17.084319], [4.872571, 3.840799, 15.153917], [3.462182, 3.588575, 17.125679], [7.138342, 2.889355, 15.125318], [5.705784, 2.715888, 17.125679], [3.262161, -0.118149, 15.125318], [1.86086, -0.348936, 17.08438], [6.80326, 5.358056, 15.127393], [4.124231, -1.155516, 17.084319], [2.904588, 2.304536, 15.153917], [7.605693, 4.154612, 17.084319], [5.219022, 1.368344, 15.153917], [3.828214, 1.209216, 17.125679], [2.56835, 4.750642, 11.156191], [6.100435, 0.266092, 13.116941], [4.86016, 3.829435, 11.170366], [3.449085, 3.62101, 13.108617], [7.159078, 2.908935, 11.156191], [5.740422, 2.711013, 13.108617], [3.26875, -0.145898, 11.156191], [1.86086, -0.348936, 13.100677], [6.80326, 5.358056, 11.177572], [5.386442, 5.155252, 13.116941], [2.920635, 2.29947, 11.170366], [1.509302, 2.092336, 13.116941], [5.215385, 1.384774, 11.170366], [3.806673, 1.181656, 13.108617], [2.501016, 4.730282, 7.118772], [7.327758, 6.678222, 9.147698], [4.844731, 3.859767, 7.236638], [3.441556, 3.639789, 9.141036], [0.997113, 0.837307, 7.118772], [5.760451, 2.708144, 9.141036], [4.555649, 6.226334, 7.118772], [1.86086, -0.348936, 9.091694], [6.80326, 5.358056, 7.165248], [5.397711, 5.1522, 9.147698], [2.90208, 2.270943, 7.236638], [1.506309, 2.103621, 9.147698], [5.249368, 1.382969, 7.236638], [3.794174, 1.165745, 9.141036]]}, "relaxed_by_dft_angstrom": {"symbols": ["Co", "Co", "Co", "Co", "Co", "Co", "Co", "Co", "Co", "Co", "Co", "Co", "Co", "Co", "Co", "Co", "Co", "Co", "Co", "Co", "Co", "Co", "Co", "Co", "Co", "Co", "Co", "Co", "Co", "Co", "Co", "Co", "Co", "Co", "Co", "Co", "Hf", "Co", "Co", "Co", "Co", "Co", "Co", "Co", "Co", "Co", "Co", "Co", "Co", "Co", "Co", "Co", "Co", "Co", "Co", "Co", "Co", "Co", "Co", "Co", "Co", "Co", "Co", "Co", "Co", "Co", "Co", "Co", "Co", "Co", "Co", "Co", "Co", "Co", "Co", "Co", "Co", "Co", "Co", "Co", "Co", "Co", "Co", "Co"], "cell": [[6.178, 2.140122, 0.0], [1.2356, 6.420366, 0.0], [1.2356, -3.56687, 24.167073]], "positions": [[3.114493, 3.234919, 21.168525], [8.10778, 4.742017, 19.199653], [3.111222, -1.066587, 21.131679], [1.848185, -1.737978, 19.156755], [4.308333, 1.084936, 21.168525], [3.070142, 0.334607, 19.156755], [5.573353, 3.193824, 21.168525], [4.33206, 2.50456, 19.198008], [5.56766, -1.06231, 21.173356], [5.617495, 4.536327, 19.199653], [6.792175, 1.067165, 21.131679], [5.448904, 0.375456, 19.199653], [8.035182, 3.232856, 21.131679], [6.842252, 2.496683, 19.156755], [0.63782, 0.393512, 0.961463], [8.043721, 4.63755, 23.17505], [1.841571, 2.508969, 0.954107], [1.852549, -1.769932, 23.149911], [3.065001, 4.641022, 0.961463], [3.095633, 0.354364, 23.149911], [4.350959, 6.759389, 0.961463], [4.33206, 2.50456, 23.177593], [4.33206, 2.50456, 0.982037], [4.323453, -1.776329, 23.17505], [5.581123, 4.659182, 0.954107], [5.571405, 0.372213, 23.17505], [6.809086, 6.765894, 0.954107], [6.812397, 2.508881, 23.149911], [0.652875, 0.269246, 4.973593], [5.620255, 1.726477, 2.875906], [1.726257, 2.441034, 5.100643], [0.555047, 1.772368, 3.068829], [3.165091, 4.716193, 4.973593], [1.912263, 3.87991, 3.068829], [3.000214, 0.388118, 4.973593], [3.09646, 6.07143, 2.953033], [4.33206, 2.50456, 4.968029], [3.014123, 1.777991, 2.875906], [5.579947, 4.793014, 5.100643], [4.361801, 4.009211, 2.875906], [6.925576, 6.699996, 5.100643], [5.58647, 6.141645, 3.068829], [1.358762, -1.67745, 15.121553], [6.210826, 0.232766, 17.08522], [4.871422, 3.840359, 15.151258], [3.462727, 3.587456, 17.127441], [7.139383, 2.890272, 15.121553], [5.704542, 2.715976, 17.127441], [3.262435, -0.11951, 15.121553], [1.86086, -0.348936, 17.087317], [6.80326, 5.358056, 15.126114], [4.124508, -1.15285, 17.08522], [2.905543, 2.303761, 15.151258], [7.603246, 4.153519, 17.08522], [5.219215, 1.369558, 15.151258], [3.828911, 1.210247, 17.127441], [2.56798, 4.747299, 11.152083], [6.100481, 0.265733, 13.119147], [4.859914, 3.82637, 11.164216], [3.448992, 3.621011, 13.111474], [7.156369, 2.910928, 11.152083], [5.740469, 2.711093, 13.111474], [3.271831, -0.144548, 11.152083], [1.86086, -0.348936, 13.10322], [6.80326, 5.358056, 11.171736], [5.38673, 5.15547, 13.119147], [2.923412, 2.300789, 11.164216], [1.508969, 2.092475, 13.119147], [5.212854, 1.38652, 11.164216], [3.806718, 1.181575, 13.111474], [2.496832, 4.740654, 7.146137], [7.325534, 6.682184, 9.148067], [4.837932, 3.854277, 7.194712], [3.442176, 3.630335, 9.131164], [1.008189, 0.835745, 7.146137], [5.751951, 2.712334, 9.131164], [4.548759, 6.217524, 7.146137], [1.86086, -0.348936, 9.105834], [6.80326, 5.358056, 7.186261], [5.395394, 5.148294, 9.148067], [2.910234, 2.267799, 7.194712], [1.510851, 2.103566, 9.148067], [5.248014, 1.391603, 7.194712], [3.802052, 1.17101, 9.131164]]}}], "run_times": ["r²SCAN lattice constants in the DFT code (2 atoms): 114 s on 16 vCPUs (AMD EPYC).", "r²SCAN equation of state in the DFT code (2 atoms): 35 s on 16 vCPUs (AMD EPYC).", "vibrations with the learned potential PET-OMat (96 atoms): 72 s on 16 vCPUs (AMD EPYC).", "search for sites, and vibrations, with the learned potential PET-OMat, 4 runs (80 to 96 atoms): 76 to 254 s each on 16 vCPUs (AMD EPYC).", "r²SCAN relaxation, 13 runs (80 to 96 atoms): 153 to 5,838 s each on 60 vCPUs (AMD EPYC, Intel Xeon).", "search for the boundary's structure with the learned potential PET-OMat, 3 runs (80 to 96 atoms): 78 to 117 s each on 16 vCPUs (Intel Xeon).", "r²SCAN relaxation (84 atoms): 2,105 s on 16 vCPUs (Intel Xeon)."]}